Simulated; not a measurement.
{"series": "A free film of tetragonal (P4₂/nmc) ZrO2 with (110) faces, 6 layers of cations thick, at its crystal's own lattice, with both faces ended alike", "what_changes": "the ending", "about": "These values are gathered from the members' own records, and the series may have further members that aren't given here. A pair of members is compared in the methods that have both. The methods disagree on it if two put it in opposite orders, each by more than any stated margin, and it's otherwise too close to tell if one is within that margin. Signs are counted likewise. A percentage is null where the mean size is within the margin. Agreement between methods doesn't show that they're right.", "quantities": [{"quantity": "the film's gap, in eV", "methods_and_checks": [{"for": ["bare"], "about": "Single points, in VASP unless another code is named, on r²SCAN+rVV10 structures that the learned potential PET-MAD searched, at 0 K with static nuclei. One-shot HSE06 is HSE06's energy and levels on r²SCAN+rVV10's orbitals, without self-consistency. The crystals' ionisation energies in HSE06, one-shot or self-consistent, against 9 from photoemission on oxides and GaN: 7% off on average (our mark is 10%), and 3 are too large in size; the changes between them are 71% off (mark 50%), and 24 of 27 go the right way. This missed our marks. A search with twice the effort, from another seed, found a lower form, by over 0.02 J/m², in 0 of 40 bare films that keep their phase. The largest gain was 0.00 J/m², or 0% of their mean surface energy. The records give the forms so found, but a film with no such start may have missed as much. One-shot gaps are wider than self-consistent ones by 10% in TiO2, 32% in CeO2, and within 5% of them in our other compounds that had both."}, {"for": ["1 × (H2O taken up) on each face", "2 × (H2O taken up) on each face", "3 × (H2O taken up) on each face", "4 × (H2O taken up) on each face", "1 × (HF taken up) on each face", "2 × (HF taken up) on each face", "1 × (HCl taken up) on each face", "2 × (HCl taken up) on each face", "1 × (NH3 taken up) on each face", "2 × (NH3 taken up) on each face", "1 × (O replaced by NH) on each face", "2 × (O replaced by NH) on each face"], "about": "Single points, in VASP unless another code is named, on r²SCAN+rVV10 structures that the learned potential PET-MAD searched, at 0 K with static nuclei. One-shot HSE06 is HSE06's energy and levels on r²SCAN+rVV10's orbitals, without self-consistency. The crystals' ionisation energies in HSE06, one-shot or self-consistent, against 9 from photoemission on oxides and GaN: 7% off on average (our mark is 10%), and 3 are too large in size; the changes between them are 71% off (mark 50%), and 24 of 27 go the right way. This missed our marks. A search with twice the effort, from another seed, found a lower form, by over 0.02 J/m², in 3 of 34 films with an ending or moved ions that keep their phase. The largest gain was 0.09 J/m², or 8% of their mean surface energy. The records give the forms so found, but a film with no such start may have missed as much. With hydrogen on the faces, the levels depend on which of several nearly tied arrangements is lowest. In 33 of our first 94 watered films with several forms, those within 0.1 eV of each other differed by over 0.5 eV in the vacuum's step, and by up to 1.9 eV, or 30% of an ionisation energy. One-shot gaps are wider than self-consistent ones by 10% in TiO2, 32% in CeO2, and within 5% of them in our other compounds that had both."}, {"for": ["1 × (O replaced by 2 F) on each face", "2 × (O replaced by 2 F) on each face", "1 × (O replaced by 2 Cl) on each face", "1 × (3 O replaced by 2 N) on each face", "1 × (O added as a peroxide) on each face", "2 × (O added as a peroxide) on each face"], "about": "Single points, in VASP unless another code is named, on r²SCAN+rVV10 structures that the learned potential PET-MAD searched, at 0 K with static nuclei. One-shot HSE06 is HSE06's energy and levels on r²SCAN+rVV10's orbitals, without self-consistency. The crystals' ionisation energies in HSE06, one-shot or self-consistent, against 9 from photoemission on oxides and GaN: 7% off on average (our mark is 10%), and 3 are too large in size; the changes between them are 71% off (mark 50%), and 24 of 27 go the right way. This missed our marks. A search with twice the effort, from another seed, found a lower form, by over 0.02 J/m², in 3 of 34 films with an ending or moved ions that keep their phase. The largest gain was 0.09 J/m², or 8% of their mean surface energy. The records give the forms so found, but a film with no such start may have missed as much. One-shot gaps are wider than self-consistent ones by 10% in TiO2, 32% in CeO2, and within 5% of them in our other compounds that had both."}], "members": [{"member": "bare", "note": "A film that we count as having left this phase is 0.54 J/m² lower in r²SCAN+rVV10. Any faces with which it leaves its phase are passed over, so its faces needn't be those that it has at other thicknesses.", "r²SCAN+rVV10": 3.62, "one-shot HSE06": 4.83, "HSE06": 4.71}, {"member": "1 × (H2O taken up) on each face", "note": "A film that we count as having left this phase is 0.56 J/m² lower in r²SCAN+rVV10. Any faces with which it leaves its phase are passed over, so its faces needn't be those that it has at other thicknesses. The bare film that its change counts from is only metastable, 0.54 J/m² over one that has left the phase, in r²SCAN+rVV10.", "r²SCAN+rVV10": 4.25, "one-shot HSE06": 5.5, "HSE06": 5.37}, {"member": "2 × (H2O taken up) on each face", "note": "The bare film that its change counts from is only metastable, 0.54 J/m² over one that has left the phase, in r²SCAN+rVV10.", "r²SCAN+rVV10": 4.65, "one-shot HSE06": 5.9, "HSE06": 5.78}, {"member": "3 × (H2O taken up) on each face", "note": "The bare film that its change counts from is only metastable, 0.54 J/m² over one that has left the phase, in r²SCAN+rVV10. Some of its molecules are on no cation, and its levels depend on how those are turned, so they aren't compared."}, {"member": "4 × (H2O taken up) on each face", "note": "The bare film that its change counts from is only metastable, 0.54 J/m² over one that has left the phase, in r²SCAN+rVV10. Some of its molecules are on no cation, and its levels depend on how those are turned, so they aren't compared."}, {"member": "1 × (HF taken up) on each face", "note": "A film that we count as having left this phase is 0.59 J/m² lower in r²SCAN+rVV10. Any faces with which it leaves its phase are passed over, so its faces needn't be those that it has at other thicknesses. The bare film that its change counts from is only metastable, 0.54 J/m² over one that has left the phase, in r²SCAN+rVV10.", "r²SCAN+rVV10": 4.32, "one-shot HSE06": 5.61, "HSE06": 5.48}, {"member": "2 × (HF taken up) on each face", "note": "A film that we count as having left this phase is 0.02 J/m² lower in r²SCAN+rVV10. The bare film that its change counts from is only metastable, 0.54 J/m² over one that has left the phase, in r²SCAN+rVV10.", "r²SCAN+rVV10": 4.73, "one-shot HSE06": 5.98, "HSE06": 5.88}, {"member": "1 × (HCl taken up) on each face", "note": "A film that we count as having left this phase is 0.37 J/m² lower in r²SCAN+rVV10. Any faces with which it leaves its phase are passed over, so its faces needn't be those that it has at other thicknesses. It was cut through a plane of cations, which left at least one face grooved or stepped, with its outer plane only partly filled. Its layers here are equal groups of cations in order of their heights as cut, and one may span two planes. It lies on another cut of the crystal than the one that breaks the fewest bonds, on which it ended higher or left its phase. Like films may lie on either cut, and a difference between them can be mainly due to that. The bare film that its change counts from lies on another cut of the crystal, so that change includes rearranging the film from one cut to the other. The bare film that its change counts from is only metastable, 0.54 J/m² over one that has left the phase, in r²SCAN+rVV10.", "r²SCAN+rVV10": 4.56, "one-shot HSE06": 5.78, "HSE06": 5.68}, {"member": "2 × (HCl taken up) on each face", "note": "A film that we count as having left this phase is 0.28 J/m² lower in r²SCAN+rVV10. Any faces with which it leaves its phase are passed over, so its faces needn't be those that it has at other thicknesses. The bare film that its change counts from is only metastable, 0.54 J/m² over one that has left the phase, in r²SCAN+rVV10.", "r²SCAN+rVV10": 3.82, "one-shot HSE06": 4.97, "HSE06": 4.8}, {"member": "1 × (NH3 taken up) on each face", "note": "A film that we count as having left this phase is 0.62 J/m² lower in r²SCAN+rVV10. Any faces with which it leaves its phase are passed over, so its faces needn't be those that it has at other thicknesses. The bare film that its change counts from is only metastable, 0.54 J/m² over one that has left the phase, in r²SCAN+rVV10.", "r²SCAN+rVV10": 4.13, "one-shot HSE06": 5.34, "HSE06": 5.24}, {"member": "2 × (NH3 taken up) on each face", "note": "A film that we count as having left this phase is 0.61 J/m² lower in r²SCAN+rVV10. Any faces with which it leaves its phase are passed over, so its faces needn't be those that it has at other thicknesses. The bare film that its change counts from is only metastable, 0.54 J/m² over one that has left the phase, in r²SCAN+rVV10.", "r²SCAN+rVV10": 4.23, "one-shot HSE06": 5.26, "HSE06": 4.97}, {"member": "1 × (O replaced by 2 F) on each face", "note": "A film that we count as having left this phase is 0.61 J/m² lower in r²SCAN+rVV10. Any faces with which it leaves its phase are passed over, so its faces needn't be those that it has at other thicknesses. The bare film that its change counts from is only metastable, 0.54 J/m² over one that has left the phase, in r²SCAN+rVV10.", "r²SCAN+rVV10": 4.38, "one-shot HSE06": 5.61, "HSE06": 5.51}, {"member": "2 × (O replaced by 2 F) on each face", "note": "A film that we count as having left this phase is 0.14 J/m² lower in r²SCAN+rVV10. Any faces with which it leaves its phase are passed over, so its faces needn't be those that it has at other thicknesses. The bare film that its change counts from is only metastable, 0.54 J/m² over one that has left the phase, in r²SCAN+rVV10.", "r²SCAN+rVV10": 4.61, "one-shot HSE06": 5.87, "HSE06": 5.76}, {"member": "1 × (O replaced by 2 Cl) on each face", "note": "A film that we count as having left this phase is 0.30 J/m² lower in r²SCAN+rVV10. Any faces with which it leaves its phase are passed over, so its faces needn't be those that it has at other thicknesses. It was cut through a plane of cations, which left at least one face grooved or stepped, with its outer plane only partly filled. Its layers here are equal groups of cations in order of their heights as cut, and one may span two planes. It lies on another cut of the crystal than the one that breaks the fewest bonds, on which it ended higher or left its phase. Like films may lie on either cut, and a difference between them can be mainly due to that. The bare film that its change counts from lies on another cut of the crystal, so that change includes rearranging the film from one cut to the other. The bare film that its change counts from is only metastable, 0.54 J/m² over one that has left the phase, in r²SCAN+rVV10.", "r²SCAN+rVV10": 4.26, "one-shot HSE06": 5.48, "HSE06": 5.35}, {"member": "1 × (O replaced by NH) on each face", "note": "A film that we count as having left this phase is 0.44 J/m² lower in r²SCAN+rVV10. Any faces with which it leaves its phase are passed over, so its faces needn't be those that it has at other thicknesses. The bare film that its change counts from is only metastable, 0.54 J/m² over one that has left the phase, in r²SCAN+rVV10.", "r²SCAN+rVV10": 2.88, "one-shot HSE06": 3.85, "HSE06": 3.76}, {"member": "2 × (O replaced by NH) on each face", "note": "A film that we count as having left this phase is 0.33 J/m² lower in r²SCAN+rVV10. Any faces with which it leaves its phase are passed over, so its faces needn't be those that it has at other thicknesses. The bare film that its change counts from is only metastable, 0.54 J/m² over one that has left the phase, in r²SCAN+rVV10.", "r²SCAN+rVV10": 3.25, "one-shot HSE06": 4.25, "HSE06": 4.16}, {"member": "1 × (3 O replaced by 2 N) on each face", "note": "A film that we count as having left this phase is 0.27 J/m² lower in r²SCAN+rVV10. Any faces with which it leaves its phase are passed over, so its faces needn't be those that it has at other thicknesses. The bare film that its change counts from is only metastable, 0.54 J/m² over one that has left the phase, in r²SCAN+rVV10.", "r²SCAN+rVV10": 3.1, "one-shot HSE06": 4.09, "HSE06": 4.01}, {"member": "1 × (O added as a peroxide) on each face", "note": "A film that we count as having left this phase is 0.42 J/m² lower in r²SCAN+rVV10. Any faces with which it leaves its phase are passed over, so its faces needn't be those that it has at other thicknesses. The bare film that its change counts from is only metastable, 0.54 J/m² over one that has left the phase, in r²SCAN+rVV10.", "r²SCAN+rVV10": 3.75, "one-shot HSE06": 5.13, "HSE06": 5.0}, {"member": "2 × (O added as a peroxide) on each face", "note": "A film that we count as having left this phase is 0.06 J/m² lower in r²SCAN+rVV10. The bare film that its change counts from is only metastable, 0.54 J/m² over one that has left the phase, in r²SCAN+rVV10.", "r²SCAN+rVV10": 3.21, "one-shot HSE06": 4.68, "HSE06": 4.53}], "agreement": {"margin": 0.05, "all methods": {"on_each_member's_sign": {"agree": 17, "disagree": 0}, "on_each_pair's_order": {"agree": 126, "disagree": 2, "too_close_to_tell": 8}}, "one-shot HSE06 against r²SCAN+rVV10": {"on_each_member's_sign": {"agree": 17, "disagree": 0}, "on_each_pair's_order": {"agree": 127, "disagree": 2, "too_close_to_tell": 7}, "mean_difference": 1.2, "mean_absolute_difference_as_percent_of_the_mean_size": 30.1, "mean_absolute_difference_in_changes_between_members_as_percent_of_their_mean_size": 22.1}, "HSE06 against r²SCAN+rVV10": {"on_each_member's_sign": {"agree": 17, "disagree": 0}, "on_each_pair's_order": {"agree": 126, "disagree": 2, "too_close_to_tell": 8}, "mean_difference": 1.07, "mean_absolute_difference_as_percent_of_the_mean_size": 26.9, "mean_absolute_difference_in_changes_between_members_as_percent_of_their_mean_size": 23.3}}}, {"quantity": "the crystal's ionisation energy through the film's faces, as their mean, in eV", "methods_and_checks": [{"for": ["bare"], "about": "Single points, in VASP unless another code is named, on r²SCAN+rVV10 structures that the learned potential PET-MAD searched, at 0 K with static nuclei. One-shot HSE06 is HSE06's energy and levels on r²SCAN+rVV10's orbitals, without self-consistency. The crystals' ionisation energies in HSE06, one-shot or self-consistent, against 9 from photoemission on oxides and GaN: 7% off on average (our mark is 10%), and 3 are too large in size; the changes between them are 71% off (mark 50%), and 24 of 27 go the right way. This missed our marks. A search with twice the effort, from another seed, found a lower form, by over 0.02 J/m², in 0 of 40 bare films that keep their phase. The largest gain was 0.00 J/m², or 0% of their mean surface energy. The records give the forms so found, but a film with no such start may have missed as much. One-shot gaps are wider than self-consistent ones by 10% in TiO2, 32% in CeO2, and within 5% of them in our other compounds that had both."}, {"for": ["1 × (H2O taken up) on each face", "2 × (H2O taken up) on each face", "3 × (H2O taken up) on each face", "4 × (H2O taken up) on each face", "1 × (HF taken up) on each face", "2 × (HF taken up) on each face", "1 × (HCl taken up) on each face", "2 × (HCl taken up) on each face", "1 × (NH3 taken up) on each face", "2 × (NH3 taken up) on each face", "1 × (O replaced by NH) on each face", "2 × (O replaced by NH) on each face"], "about": "Single points, in VASP unless another code is named, on r²SCAN+rVV10 structures that the learned potential PET-MAD searched, at 0 K with static nuclei. One-shot HSE06 is HSE06's energy and levels on r²SCAN+rVV10's orbitals, without self-consistency. The crystals' ionisation energies in HSE06, one-shot or self-consistent, against 9 from photoemission on oxides and GaN: 7% off on average (our mark is 10%), and 3 are too large in size; the changes between them are 71% off (mark 50%), and 24 of 27 go the right way. This missed our marks. A search with twice the effort, from another seed, found a lower form, by over 0.02 J/m², in 3 of 34 films with an ending or moved ions that keep their phase. The largest gain was 0.09 J/m², or 8% of their mean surface energy. The records give the forms so found, but a film with no such start may have missed as much. With hydrogen on the faces, the levels depend on which of several nearly tied arrangements is lowest. In 33 of our first 94 watered films with several forms, those within 0.1 eV of each other differed by over 0.5 eV in the vacuum's step, and by up to 1.9 eV, or 30% of an ionisation energy. One-shot gaps are wider than self-consistent ones by 10% in TiO2, 32% in CeO2, and within 5% of them in our other compounds that had both."}, {"for": ["1 × (O replaced by 2 F) on each face", "2 × (O replaced by 2 F) on each face", "1 × (O replaced by 2 Cl) on each face", "1 × (3 O replaced by 2 N) on each face", "1 × (O added as a peroxide) on each face", "2 × (O added as a peroxide) on each face"], "about": "Single points, in VASP unless another code is named, on r²SCAN+rVV10 structures that the learned potential PET-MAD searched, at 0 K with static nuclei. One-shot HSE06 is HSE06's energy and levels on r²SCAN+rVV10's orbitals, without self-consistency. The crystals' ionisation energies in HSE06, one-shot or self-consistent, against 9 from photoemission on oxides and GaN: 7% off on average (our mark is 10%), and 3 are too large in size; the changes between them are 71% off (mark 50%), and 24 of 27 go the right way. This missed our marks. A search with twice the effort, from another seed, found a lower form, by over 0.02 J/m², in 3 of 34 films with an ending or moved ions that keep their phase. The largest gain was 0.09 J/m², or 8% of their mean surface energy. The records give the forms so found, but a film with no such start may have missed as much. One-shot gaps are wider than self-consistent ones by 10% in TiO2, 32% in CeO2, and within 5% of them in our other compounds that had both."}], "members": [{"member": "bare", "note": "A film that we count as having left this phase is 0.54 J/m² lower in r²SCAN+rVV10. Any faces with which it leaves its phase are passed over, so its faces needn't be those that it has at other thicknesses.", "r²SCAN+rVV10": 8.09, "one-shot HSE06": 8.82, "HSE06": 8.84}, {"member": "1 × (H2O taken up) on each face", "note": "A film that we count as having left this phase is 0.56 J/m² lower in r²SCAN+rVV10. Any faces with which it leaves its phase are passed over, so its faces needn't be those that it has at other thicknesses. The bare film that its change counts from is only metastable, 0.54 J/m² over one that has left the phase, in r²SCAN+rVV10.", "r²SCAN+rVV10": 7.15, "one-shot HSE06": 7.87, "HSE06": 7.88}, {"member": "2 × (H2O taken up) on each face", "note": "The bare film that its change counts from is only metastable, 0.54 J/m² over one that has left the phase, in r²SCAN+rVV10.", "r²SCAN+rVV10": 6.09, "one-shot HSE06": 6.81, "HSE06": 6.81}, {"member": "3 × (H2O taken up) on each face", "note": "The bare film that its change counts from is only metastable, 0.54 J/m² over one that has left the phase, in r²SCAN+rVV10. Some of its molecules are on no cation, and its levels depend on how those are turned, so they aren't compared."}, {"member": "4 × (H2O taken up) on each face", "note": "The bare film that its change counts from is only metastable, 0.54 J/m² over one that has left the phase, in r²SCAN+rVV10. Some of its molecules are on no cation, and its levels depend on how those are turned, so they aren't compared."}, {"member": "1 × (HF taken up) on each face", "note": "A film that we count as having left this phase is 0.59 J/m² lower in r²SCAN+rVV10. Any faces with which it leaves its phase are passed over, so its faces needn't be those that it has at other thicknesses. The bare film that its change counts from is only metastable, 0.54 J/m² over one that has left the phase, in r²SCAN+rVV10.", "r²SCAN+rVV10": 8.05, "one-shot HSE06": 8.77, "HSE06": 8.81}, {"member": "2 × (HF taken up) on each face", "note": "A film that we count as having left this phase is 0.02 J/m² lower in r²SCAN+rVV10. The bare film that its change counts from is only metastable, 0.54 J/m² over one that has left the phase, in r²SCAN+rVV10.", "r²SCAN+rVV10": 7.58, "one-shot HSE06": 8.3, "HSE06": 8.34}, {"member": "1 × (HCl taken up) on each face", "note": "A film that we count as having left this phase is 0.37 J/m² lower in r²SCAN+rVV10. Any faces with which it leaves its phase are passed over, so its faces needn't be those that it has at other thicknesses. It was cut through a plane of cations, which left at least one face grooved or stepped, with its outer plane only partly filled. Its layers here are equal groups of cations in order of their heights as cut, and one may span two planes. It lies on another cut of the crystal than the one that breaks the fewest bonds, on which it ended higher or left its phase. Like films may lie on either cut, and a difference between them can be mainly due to that. The bare film that its change counts from lies on another cut of the crystal, so that change includes rearranging the film from one cut to the other. The bare film that its change counts from is only metastable, 0.54 J/m² over one that has left the phase, in r²SCAN+rVV10.", "r²SCAN+rVV10": 8.38, "one-shot HSE06": 9.1, "HSE06": 9.08}, {"member": "2 × (HCl taken up) on each face", "note": "A film that we count as having left this phase is 0.28 J/m² lower in r²SCAN+rVV10. Any faces with which it leaves its phase are passed over, so its faces needn't be those that it has at other thicknesses. The bare film that its change counts from is only metastable, 0.54 J/m² over one that has left the phase, in r²SCAN+rVV10.", "r²SCAN+rVV10": 8.97, "one-shot HSE06": 9.69, "HSE06": 9.74}, {"member": "1 × (NH3 taken up) on each face", "note": "A film that we count as having left this phase is 0.62 J/m² lower in r²SCAN+rVV10. Any faces with which it leaves its phase are passed over, so its faces needn't be those that it has at other thicknesses. The bare film that its change counts from is only metastable, 0.54 J/m² over one that has left the phase, in r²SCAN+rVV10.", "r²SCAN+rVV10": 6.7, "one-shot HSE06": 7.42, "HSE06": 7.41}, {"member": "2 × (NH3 taken up) on each face", "note": "A film that we count as having left this phase is 0.61 J/m² lower in r²SCAN+rVV10. Any faces with which it leaves its phase are passed over, so its faces needn't be those that it has at other thicknesses. The bare film that its change counts from is only metastable, 0.54 J/m² over one that has left the phase, in r²SCAN+rVV10.", "r²SCAN+rVV10": 5.47, "one-shot HSE06": 6.2, "HSE06": 6.16}, {"member": "1 × (O replaced by 2 F) on each face", "note": "A film that we count as having left this phase is 0.61 J/m² lower in r²SCAN+rVV10. Any faces with which it leaves its phase are passed over, so its faces needn't be those that it has at other thicknesses. The bare film that its change counts from is only metastable, 0.54 J/m² over one that has left the phase, in r²SCAN+rVV10.", "r²SCAN+rVV10": 8.51, "one-shot HSE06": 9.23, "HSE06": 9.29}, {"member": "2 × (O replaced by 2 F) on each face", "note": "A film that we count as having left this phase is 0.14 J/m² lower in r²SCAN+rVV10. Any faces with which it leaves its phase are passed over, so its faces needn't be those that it has at other thicknesses. The bare film that its change counts from is only metastable, 0.54 J/m² over one that has left the phase, in r²SCAN+rVV10.", "r²SCAN+rVV10": 8.24, "one-shot HSE06": 8.97, "HSE06": 9.01}, {"member": "1 × (O replaced by 2 Cl) on each face", "note": "A film that we count as having left this phase is 0.30 J/m² lower in r²SCAN+rVV10. Any faces with which it leaves its phase are passed over, so its faces needn't be those that it has at other thicknesses. It was cut through a plane of cations, which left at least one face grooved or stepped, with its outer plane only partly filled. Its layers here are equal groups of cations in order of their heights as cut, and one may span two planes. It lies on another cut of the crystal than the one that breaks the fewest bonds, on which it ended higher or left its phase. Like films may lie on either cut, and a difference between them can be mainly due to that. The bare film that its change counts from lies on another cut of the crystal, so that change includes rearranging the film from one cut to the other. The bare film that its change counts from is only metastable, 0.54 J/m² over one that has left the phase, in r²SCAN+rVV10.", "r²SCAN+rVV10": 9.12, "one-shot HSE06": 9.84, "HSE06": 9.86}, {"member": "1 × (O replaced by NH) on each face", "note": "A film that we count as having left this phase is 0.44 J/m² lower in r²SCAN+rVV10. Any faces with which it leaves its phase are passed over, so its faces needn't be those that it has at other thicknesses. The bare film that its change counts from is only metastable, 0.54 J/m² over one that has left the phase, in r²SCAN+rVV10.", "r²SCAN+rVV10": 7.13, "one-shot HSE06": 7.85, "HSE06": 7.86}, {"member": "2 × (O replaced by NH) on each face", "note": "A film that we count as having left this phase is 0.33 J/m² lower in r²SCAN+rVV10. Any faces with which it leaves its phase are passed over, so its faces needn't be those that it has at other thicknesses. The bare film that its change counts from is only metastable, 0.54 J/m² over one that has left the phase, in r²SCAN+rVV10.", "r²SCAN+rVV10": 6.19, "one-shot HSE06": 6.91, "HSE06": 6.83}, {"member": "1 × (3 O replaced by 2 N) on each face", "note": "A film that we count as having left this phase is 0.27 J/m² lower in r²SCAN+rVV10. Any faces with which it leaves its phase are passed over, so its faces needn't be those that it has at other thicknesses. The bare film that its change counts from is only metastable, 0.54 J/m² over one that has left the phase, in r²SCAN+rVV10.", "r²SCAN+rVV10": 8.28, "one-shot HSE06": 9.0, "HSE06": 9.04}, {"member": "1 × (O added as a peroxide) on each face", "note": "A film that we count as having left this phase is 0.42 J/m² lower in r²SCAN+rVV10. Any faces with which it leaves its phase are passed over, so its faces needn't be those that it has at other thicknesses. The bare film that its change counts from is only metastable, 0.54 J/m² over one that has left the phase, in r²SCAN+rVV10.", "r²SCAN+rVV10": 8.09, "one-shot HSE06": 8.81, "HSE06": 8.85}, {"member": "2 × (O added as a peroxide) on each face", "note": "A film that we count as having left this phase is 0.06 J/m² lower in r²SCAN+rVV10. The bare film that its change counts from is only metastable, 0.54 J/m² over one that has left the phase, in r²SCAN+rVV10.", "r²SCAN+rVV10": 8.43, "one-shot HSE06": 9.16, "HSE06": 9.19}], "agreement": {"margin": 0.05, "all methods": {"on_each_member's_sign": {"agree": 17, "disagree": 0}, "on_each_pair's_order": {"agree": 128, "disagree": 0, "too_close_to_tell": 8}}, "one-shot HSE06 against r²SCAN+rVV10": {"on_each_member's_sign": {"agree": 17, "disagree": 0}, "on_each_pair's_order": {"agree": 130, "disagree": 0, "too_close_to_tell": 6}, "mean_difference": 0.722, "mean_absolute_difference_as_percent_of_the_mean_size": 9.4, "mean_absolute_difference_in_changes_between_members_as_percent_of_their_mean_size": 0.3}, "HSE06 against r²SCAN+rVV10": {"on_each_member's_sign": {"agree": 17, "disagree": 0}, "on_each_pair's_order": {"agree": 128, "disagree": 0, "too_close_to_tell": 8}, "mean_difference": 0.737, "mean_absolute_difference_as_percent_of_the_mean_size": 9.6, "mean_absolute_difference_in_changes_between_members_as_percent_of_their_mean_size": 3.3}}}, {"quantity": "the mean surface stress, in N/m", "methods_and_checks": [{"for": ["bare"], "about": "Single points, in VASP unless another code is named, on r²SCAN+rVV10 structures that the learned potential PET-MAD searched, at 0 K with static nuclei. One-shot HSE06 is HSE06's energy and levels on r²SCAN+rVV10's orbitals, without self-consistency. It hasn't been checked against measurements. A search with twice the effort, from another seed, found a lower form, by over 0.02 J/m², in 0 of 40 bare films that keep their phase. The largest gain was 0.00 J/m², or 0% of their mean surface energy. The records give the forms so found, but a film with no such start may have missed as much."}, {"for": ["1 × (H2O taken up) on each face", "2 × (H2O taken up) on each face", "3 × (H2O taken up) on each face", "4 × (H2O taken up) on each face", "1 × (HF taken up) on each face", "2 × (HF taken up) on each face", "1 × (HCl taken up) on each face", "2 × (HCl taken up) on each face", "1 × (NH3 taken up) on each face", "2 × (NH3 taken up) on each face", "1 × (O replaced by 2 F) on each face", "2 × (O replaced by 2 F) on each face", "1 × (O replaced by 2 Cl) on each face", "1 × (O replaced by NH) on each face", "2 × (O replaced by NH) on each face", "1 × (3 O replaced by 2 N) on each face", "1 × (O added as a peroxide) on each face", "2 × (O added as a peroxide) on each face"], "about": "Single points, in VASP unless another code is named, on r²SCAN+rVV10 structures that the learned potential PET-MAD searched, at 0 K with static nuclei. One-shot HSE06 is HSE06's energy and levels on r²SCAN+rVV10's orbitals, without self-consistency. It hasn't been checked against measurements. A search with twice the effort, from another seed, found a lower form, by over 0.02 J/m², in 3 of 34 films with an ending or moved ions that keep their phase. The largest gain was 0.09 J/m², or 8% of their mean surface energy. The records give the forms so found, but a film with no such start may have missed as much."}], "members": [{"member": "bare", "note": "A film that we count as having left this phase is 0.54 J/m² lower in r²SCAN+rVV10. Any faces with which it leaves its phase are passed over, so its faces needn't be those that it has at other thicknesses.", "r²SCAN+rVV10": 5.07}, {"member": "1 × (H2O taken up) on each face", "note": "A film that we count as having left this phase is 0.56 J/m² lower in r²SCAN+rVV10. Any faces with which it leaves its phase are passed over, so its faces needn't be those that it has at other thicknesses. The bare film that its change counts from is only metastable, 0.54 J/m² over one that has left the phase, in r²SCAN+rVV10.", "r²SCAN+rVV10": 0.91}, {"member": "2 × (H2O taken up) on each face", "note": "The bare film that its change counts from is only metastable, 0.54 J/m² over one that has left the phase, in r²SCAN+rVV10.", "r²SCAN+rVV10": -0.25}, {"member": "3 × (H2O taken up) on each face", "note": "The bare film that its change counts from is only metastable, 0.54 J/m² over one that has left the phase, in r²SCAN+rVV10. Some of its molecules are on no cation, and its levels depend on how those are turned, so they aren't compared.", "r²SCAN+rVV10": -0.21}, {"member": "4 × (H2O taken up) on each face", "note": "The bare film that its change counts from is only metastable, 0.54 J/m² over one that has left the phase, in r²SCAN+rVV10. Some of its molecules are on no cation, and its levels depend on how those are turned, so they aren't compared.", "r²SCAN+rVV10": -0.01}, {"member": "1 × (HF taken up) on each face", "note": "A film that we count as having left this phase is 0.59 J/m² lower in r²SCAN+rVV10. Any faces with which it leaves its phase are passed over, so its faces needn't be those that it has at other thicknesses. The bare film that its change counts from is only metastable, 0.54 J/m² over one that has left the phase, in r²SCAN+rVV10.", "r²SCAN+rVV10": 2.45}, {"member": "2 × (HF taken up) on each face", "note": "A film that we count as having left this phase is 0.02 J/m² lower in r²SCAN+rVV10. The bare film that its change counts from is only metastable, 0.54 J/m² over one that has left the phase, in r²SCAN+rVV10.", "r²SCAN+rVV10": 1.12}, {"member": "1 × (HCl taken up) on each face", "note": "A film that we count as having left this phase is 0.37 J/m² lower in r²SCAN+rVV10. Any faces with which it leaves its phase are passed over, so its faces needn't be those that it has at other thicknesses. It was cut through a plane of cations, which left at least one face grooved or stepped, with its outer plane only partly filled. Its layers here are equal groups of cations in order of their heights as cut, and one may span two planes. It lies on another cut of the crystal than the one that breaks the fewest bonds, on which it ended higher or left its phase. Like films may lie on either cut, and a difference between them can be mainly due to that. The bare film that its change counts from lies on another cut of the crystal, so that change includes rearranging the film from one cut to the other. The bare film that its change counts from is only metastable, 0.54 J/m² over one that has left the phase, in r²SCAN+rVV10.", "r²SCAN+rVV10": -1.08}, {"member": "2 × (HCl taken up) on each face", "note": "A film that we count as having left this phase is 0.28 J/m² lower in r²SCAN+rVV10. Any faces with which it leaves its phase are passed over, so its faces needn't be those that it has at other thicknesses. The bare film that its change counts from is only metastable, 0.54 J/m² over one that has left the phase, in r²SCAN+rVV10.", "r²SCAN+rVV10": -0.99}, {"member": "1 × (NH3 taken up) on each face", "note": "A film that we count as having left this phase is 0.62 J/m² lower in r²SCAN+rVV10. Any faces with which it leaves its phase are passed over, so its faces needn't be those that it has at other thicknesses. The bare film that its change counts from is only metastable, 0.54 J/m² over one that has left the phase, in r²SCAN+rVV10.", "r²SCAN+rVV10": -0.14}, {"member": "2 × (NH3 taken up) on each face", "note": "A film that we count as having left this phase is 0.61 J/m² lower in r²SCAN+rVV10. Any faces with which it leaves its phase are passed over, so its faces needn't be those that it has at other thicknesses. The bare film that its change counts from is only metastable, 0.54 J/m² over one that has left the phase, in r²SCAN+rVV10.", "r²SCAN+rVV10": -2.03}, {"member": "1 × (O replaced by 2 F) on each face", "note": "A film that we count as having left this phase is 0.61 J/m² lower in r²SCAN+rVV10. Any faces with which it leaves its phase are passed over, so its faces needn't be those that it has at other thicknesses. The bare film that its change counts from is only metastable, 0.54 J/m² over one that has left the phase, in r²SCAN+rVV10.", "r²SCAN+rVV10": 1.52}, {"member": "2 × (O replaced by 2 F) on each face", "note": "A film that we count as having left this phase is 0.14 J/m² lower in r²SCAN+rVV10. Any faces with which it leaves its phase are passed over, so its faces needn't be those that it has at other thicknesses. The bare film that its change counts from is only metastable, 0.54 J/m² over one that has left the phase, in r²SCAN+rVV10.", "r²SCAN+rVV10": -1.58}, {"member": "1 × (O replaced by 2 Cl) on each face", "note": "A film that we count as having left this phase is 0.30 J/m² lower in r²SCAN+rVV10. Any faces with which it leaves its phase are passed over, so its faces needn't be those that it has at other thicknesses. It was cut through a plane of cations, which left at least one face grooved or stepped, with its outer plane only partly filled. Its layers here are equal groups of cations in order of their heights as cut, and one may span two planes. It lies on another cut of the crystal than the one that breaks the fewest bonds, on which it ended higher or left its phase. Like films may lie on either cut, and a difference between them can be mainly due to that. The bare film that its change counts from lies on another cut of the crystal, so that change includes rearranging the film from one cut to the other. The bare film that its change counts from is only metastable, 0.54 J/m² over one that has left the phase, in r²SCAN+rVV10.", "r²SCAN+rVV10": -0.94}, {"member": "1 × (O replaced by NH) on each face", "note": "A film that we count as having left this phase is 0.44 J/m² lower in r²SCAN+rVV10. Any faces with which it leaves its phase are passed over, so its faces needn't be those that it has at other thicknesses. The bare film that its change counts from is only metastable, 0.54 J/m² over one that has left the phase, in r²SCAN+rVV10.", "r²SCAN+rVV10": 4.05}, {"member": "2 × (O replaced by NH) on each face", "note": "A film that we count as having left this phase is 0.33 J/m² lower in r²SCAN+rVV10. Any faces with which it leaves its phase are passed over, so its faces needn't be those that it has at other thicknesses. The bare film that its change counts from is only metastable, 0.54 J/m² over one that has left the phase, in r²SCAN+rVV10.", "r²SCAN+rVV10": 0.59}, {"member": "1 × (3 O replaced by 2 N) on each face", "note": "A film that we count as having left this phase is 0.27 J/m² lower in r²SCAN+rVV10. Any faces with which it leaves its phase are passed over, so its faces needn't be those that it has at other thicknesses. The bare film that its change counts from is only metastable, 0.54 J/m² over one that has left the phase, in r²SCAN+rVV10.", "r²SCAN+rVV10": 0.91}, {"member": "1 × (O added as a peroxide) on each face", "note": "A film that we count as having left this phase is 0.42 J/m² lower in r²SCAN+rVV10. Any faces with which it leaves its phase are passed over, so its faces needn't be those that it has at other thicknesses. The bare film that its change counts from is only metastable, 0.54 J/m² over one that has left the phase, in r²SCAN+rVV10.", "r²SCAN+rVV10": 4.87}, {"member": "2 × (O added as a peroxide) on each face", "note": "A film that we count as having left this phase is 0.06 J/m² lower in r²SCAN+rVV10. The bare film that its change counts from is only metastable, 0.54 J/m² over one that has left the phase, in r²SCAN+rVV10.", "r²SCAN+rVV10": 7.66}]}, {"quantity": "the mean surface energy of its two faces, against free H2O at 0 K, in J/m²", "methods_and_checks": ["Single points, in VASP unless another code is named, on r²SCAN+rVV10 structures that the learned potential PET-MAD searched, at 0 K with static nuclei. One-shot HSE06 is HSE06's energy and levels on r²SCAN+rVV10's orbitals, without self-consistency. r²SCAN+rVV10's adsorption energies of water, with no vibrations, against 10 heats measured on oxides' powders: 39% off on average (our mark is 25%), and 10 are too large in size; the changes between them are 59% off (mark 50%), and 26 of 33 go the right way. This missed our marks. r²SCAN+rVV10's adsorption energies of water and ammonia, with no vibrations, against 6 from thermal desorption off single faces of TiO2 and MgO: 24% off on average (our mark is 25%), and 5 are too large in size; the changes between them are 40% off (mark 50%), and 6 of 6 go the right way. This met our marks. r²SCAN+rVV10's surface energies with water, against 7 measured on powders: 62% off on average (our mark is 25%), and 0 are too large in size; the changes between them are 92% off (mark 50%), and 13 of 17 go the right way. This missed our marks. A search with twice the effort, from another seed, found a lower form, by over 0.02 J/m², in 3 of 34 films with an ending or moved ions that keep their phase. The largest gain was 0.09 J/m², or 8% of their mean surface energy. The records give the forms so found, but a film with no such start may have missed as much."], "members": [{"member": "1 × (H2O taken up) on each face", "note": "A film that we count as having left this phase is 0.56 J/m² lower in r²SCAN+rVV10. Any faces with which it leaves its phase are passed over, so its faces needn't be those that it has at other thicknesses. The bare film that its change counts from is only metastable, 0.54 J/m² over one that has left the phase, in r²SCAN+rVV10.", "r²SCAN+rVV10": 0.936, "r²SCAN": 0.787, "PBEsol": 0.73, "LDA": 0.715, "one-shot HSE06": 0.785, "HSE06": 0.78}, {"member": "2 × (H2O taken up) on each face", "note": "The bare film that its change counts from is only metastable, 0.54 J/m² over one that has left the phase, in r²SCAN+rVV10.", "r²SCAN+rVV10": -0.226, "r²SCAN": -0.256, "PBEsol": -0.292, "LDA": -0.628, "one-shot HSE06": -0.111, "HSE06": -0.117}, {"member": "3 × (H2O taken up) on each face", "note": "The bare film that its change counts from is only metastable, 0.54 J/m² over one that has left the phase, in r²SCAN+rVV10. Some of its molecules are on no cation, and its levels depend on how those are turned, so they aren't compared.", "r²SCAN+rVV10": -0.607, "r²SCAN": -0.574, "PBEsol": -0.639, "LDA": -1.122, "one-shot HSE06": -0.365, "HSE06": -0.374}, {"member": "4 × (H2O taken up) on each face", "note": "The bare film that its change counts from is only metastable, 0.54 J/m² over one that has left the phase, in r²SCAN+rVV10. Some of its molecules are on no cation, and its levels depend on how those are turned, so they aren't compared.", "r²SCAN+rVV10": -1.145, "r²SCAN": -1.042, "PBEsol": -1.156, "LDA": -1.844, "one-shot HSE06": -0.755, "HSE06": -0.769}], "agreement": {"margin": 0.02, "all methods": {"on_each_member's_sign": {"agree": 4, "disagree": 0}, "on_each_pair's_order": {"agree": 6, "disagree": 0}}, "r²SCAN against r²SCAN+rVV10": {"on_each_member's_sign": {"agree": 4, "disagree": 0}, "on_each_pair's_order": {"agree": 6, "disagree": 0}, "mean_difference": -0.0108, "mean_absolute_difference_as_percent_of_the_mean_size": 10.8, "mean_absolute_difference_in_changes_between_members_as_percent_of_their_mean_size": 12.4}, "PBEsol against r²SCAN+rVV10": {"on_each_member's_sign": {"agree": 4, "disagree": 0}, "on_each_pair's_order": {"agree": 6, "disagree": 0}, "mean_difference": -0.0787, "mean_absolute_difference_as_percent_of_the_mean_size": 10.8, "mean_absolute_difference_in_changes_between_members_as_percent_of_their_mean_size": 9.3}, "LDA against r²SCAN+rVV10": {"on_each_member's_sign": {"agree": 4, "disagree": 0}, "on_each_pair's_order": {"agree": 6, "disagree": 0}, "mean_difference": -0.459, "mean_absolute_difference_as_percent_of_the_mean_size": 63.0, "mean_absolute_difference_in_changes_between_members_as_percent_of_their_mean_size": 23.4}, "one-shot HSE06 against r²SCAN+rVV10": {"on_each_member's_sign": {"agree": 4, "disagree": 0}, "on_each_pair's_order": {"agree": 6, "disagree": 0}, "mean_difference": 0.149, "mean_absolute_difference_as_percent_of_the_mean_size": 30.8, "mean_absolute_difference_in_changes_between_members_as_percent_of_their_mean_size": 26.4}, "HSE06 against r²SCAN+rVV10": {"on_each_member's_sign": {"agree": 4, "disagree": 0}, "on_each_pair's_order": {"agree": 6, "disagree": 0}, "mean_difference": 0.14, "mean_absolute_difference_as_percent_of_the_mean_size": 30.0, "mean_absolute_difference_in_changes_between_members_as_percent_of_their_mean_size": 26.0}}}, {"quantity": "the film's energy over the compound's usual crystal, against free H2O at 0 K, in meV per cation", "methods_and_checks": ["Single points, in VASP unless another code is named, on r²SCAN+rVV10 structures that the learned potential PET-MAD searched, at 0 K with static nuclei. One-shot HSE06 is HSE06's energy and levels on r²SCAN+rVV10's orbitals, without self-consistency. r²SCAN+rVV10's adsorption energies of water, with no vibrations, against 10 heats measured on oxides' powders: 39% off on average (our mark is 25%), and 10 are too large in size; the changes between them are 59% off (mark 50%), and 26 of 33 go the right way. This missed our marks. r²SCAN+rVV10's adsorption energies of water and ammonia, with no vibrations, against 6 from thermal desorption off single faces of TiO2 and MgO: 24% off on average (our mark is 25%), and 5 are too large in size; the changes between them are 40% off (mark 50%), and 6 of 6 go the right way. This met our marks. r²SCAN+rVV10's surface energies with water, against 7 measured on powders: 62% off on average (our mark is 25%), and 0 are too large in size; the changes between them are 92% off (mark 50%), and 13 of 17 go the right way. This missed our marks. A search with twice the effort, from another seed, found a lower form, by over 0.02 J/m², in 3 of 34 films with an ending or moved ions that keep their phase. The largest gain was 0.09 J/m², or 8% of their mean surface energy. The records give the forms so found, but a film with no such start may have missed as much."], "members": [{"member": "1 × (H2O taken up) on each face", "note": "A film that we count as having left this phase is 0.56 J/m² lower in r²SCAN+rVV10. Any faces with which it leaves its phase are passed over, so its faces needn't be those that it has at other thicknesses. The bare film that its change counts from is only metastable, 0.54 J/m² over one that has left the phase, in r²SCAN+rVV10.", "r²SCAN+rVV10": 318.6, "r²SCAN": 296.4, "PBEsol": 279.5, "LDA": 251.5, "one-shot HSE06": 312.6, "HSE06": 310.1}, {"member": "2 × (H2O taken up) on each face", "note": "The bare film that its change counts from is only metastable, 0.54 J/m² over one that has left the phase, in r²SCAN+rVV10.", "r²SCAN+rVV10": -1.2, "r²SCAN": 9.4, "PBEsol": -1.8, "LDA": -118.2, "one-shot HSE06": 66.0, "HSE06": 63.1}, {"member": "3 × (H2O taken up) on each face", "note": "The bare film that its change counts from is only metastable, 0.54 J/m² over one that has left the phase, in r²SCAN+rVV10. Some of its molecules are on no cation, and its levels depend on how those are turned, so they aren't compared.", "r²SCAN+rVV10": -106.0, "r²SCAN": -78.3, "PBEsol": -97.1, "LDA": -254.2, "one-shot HSE06": -3.7, "HSE06": -7.5}, {"member": "4 × (H2O taken up) on each face", "note": "The bare film that its change counts from is only metastable, 0.54 J/m² over one that has left the phase, in r²SCAN+rVV10. Some of its molecules are on no cation, and its levels depend on how those are turned, so they aren't compared.", "r²SCAN+rVV10": -254.2, "r²SCAN": -206.9, "PBEsol": -239.5, "LDA": -452.7, "one-shot HSE06": -111.2, "HSE06": -116.4}], "agreement": {"margin": 3.0, "all methods": {"on_each_member's_sign": {"agree": 3, "disagree": 1}, "on_each_pair's_order": {"agree": 6, "disagree": 0}}, "r²SCAN against r²SCAN+rVV10": {"on_each_member's_sign": {"agree": 3, "disagree": 0, "too_close_to_tell": 1}, "on_each_pair's_order": {"agree": 6, "disagree": 0}, "mean_difference": 15.8, "mean_absolute_difference_as_percent_of_the_mean_size": 15.9, "mean_absolute_difference_in_changes_between_members_as_percent_of_their_mean_size": 12.4}, "PBEsol against r²SCAN+rVV10": {"on_each_member's_sign": {"agree": 3, "disagree": 0, "too_close_to_tell": 1}, "on_each_pair's_order": {"agree": 6, "disagree": 0}, "mean_difference": -4.03, "mean_absolute_difference_as_percent_of_the_mean_size": 9.3, "mean_absolute_difference_in_changes_between_members_as_percent_of_their_mean_size": 9.4}, "LDA against r²SCAN+rVV10": {"on_each_member's_sign": {"agree": 3, "disagree": 0, "too_close_to_tell": 1}, "on_each_pair's_order": {"agree": 6, "disagree": 0}, "mean_difference": -133.0, "mean_absolute_difference_as_percent_of_the_mean_size": 78.1, "mean_absolute_difference_in_changes_between_members_as_percent_of_their_mean_size": 23.3}, "one-shot HSE06 against r²SCAN+rVV10": {"on_each_member's_sign": {"agree": 3, "disagree": 0, "too_close_to_tell": 1}, "on_each_pair's_order": {"agree": 6, "disagree": 0}, "mean_difference": 76.6, "mean_absolute_difference_as_percent_of_the_mean_size": 46.8, "mean_absolute_difference_in_changes_between_members_as_percent_of_their_mean_size": 26.4}, "HSE06 against r²SCAN+rVV10": {"on_each_member's_sign": {"agree": 3, "disagree": 0, "too_close_to_tell": 1}, "on_each_pair's_order": {"agree": 6, "disagree": 0}, "mean_difference": 73.0, "mean_absolute_difference_as_percent_of_the_mean_size": 45.5, "mean_absolute_difference_in_changes_between_members_as_percent_of_their_mean_size": 25.9}}}, {"quantity": "the energy of the change from the bare film, against free H2O at 0 K, in eV for each (H2O taken up)", "methods_and_checks": ["Single points, in VASP unless another code is named, on r²SCAN+rVV10 structures that the learned potential PET-MAD searched, at 0 K with static nuclei. One-shot HSE06 is HSE06's energy and levels on r²SCAN+rVV10's orbitals, without self-consistency. r²SCAN+rVV10's adsorption energies of water, with no vibrations, against 10 heats measured on oxides' powders: 39% off on average (our mark is 25%), and 10 are too large in size; the changes between them are 59% off (mark 50%), and 26 of 33 go the right way. This missed our marks. r²SCAN+rVV10's adsorption energies of water and ammonia, with no vibrations, against 6 from thermal desorption off single faces of TiO2 and MgO: 24% off on average (our mark is 25%), and 5 are too large in size; the changes between them are 40% off (mark 50%), and 6 of 6 go the right way. This met our marks. r²SCAN+rVV10's surface energies with water, against 7 measured on powders: 62% off on average (our mark is 25%), and 0 are too large in size; the changes between them are 92% off (mark 50%), and 13 of 17 go the right way. This missed our marks. A search with twice the effort, from another seed, found a lower form, by over 0.02 J/m², in 3 of 34 films with an ending or moved ions that keep their phase. The largest gain was 0.09 J/m², or 8% of their mean surface energy. The records give the forms so found, but a film with no such start may have missed as much."], "members": [{"member": "1 × (H2O taken up) on each face", "note": "A film that we count as having left this phase is 0.56 J/m² lower in r²SCAN+rVV10. Any faces with which it leaves its phase are passed over, so its faces needn't be those that it has at other thicknesses. The bare film that its change counts from is only metastable, 0.54 J/m² over one that has left the phase, in r²SCAN+rVV10.", "r²SCAN+rVV10": -1.982, "r²SCAN": -1.795, "PBEsol": -1.808, "LDA": -2.373, "one-shot HSE06": -1.651, "HSE06": -1.658}, {"member": "2 × (H2O taken up) on each face", "note": "The bare film that its change counts from is only metastable, 0.54 J/m² over one that has left the phase, in r²SCAN+rVV10.", "r²SCAN+rVV10": -1.951, "r²SCAN": -1.758, "PBEsol": -1.748, "LDA": -2.295, "one-shot HSE06": -1.566, "HSE06": -1.57}, {"member": "3 × (H2O taken up) on each face", "note": "The bare film that its change counts from is only metastable, 0.54 J/m² over one that has left the phase, in r²SCAN+rVV10. Some of its molecules are on no cation, and its levels depend on how those are turned, so they aren't compared.", "r²SCAN+rVV10": -1.51, "r²SCAN": -1.348, "PBEsol": -1.356, "LDA": -1.802, "one-shot HSE06": -1.183, "HSE06": -1.188}, {"member": "4 × (H2O taken up) on each face", "note": "The bare film that its change counts from is only metastable, 0.54 J/m² over one that has left the phase, in r²SCAN+rVV10. Some of its molecules are on no cation, and its levels depend on how those are turned, so they aren't compared.", "r²SCAN+rVV10": -1.355, "r²SCAN": -1.204, "PBEsol": -1.23, "LDA": -1.65, "one-shot HSE06": -1.048, "HSE06": -1.054}], "agreement": {"margin": 0.03, "all methods": {"on_each_member's_sign": {"agree": 4, "disagree": 0}, "on_each_pair's_order": {"agree": 6, "disagree": 0}}, "r²SCAN against r²SCAN+rVV10": {"on_each_member's_sign": {"agree": 4, "disagree": 0}, "on_each_pair's_order": {"agree": 6, "disagree": 0}, "mean_difference": 0.173, "mean_absolute_difference_as_percent_of_the_mean_size": 10.2, "mean_absolute_difference_in_changes_between_members_as_percent_of_their_mean_size": 6.5}, "PBEsol against r²SCAN+rVV10": {"on_each_member's_sign": {"agree": 4, "disagree": 0}, "on_each_pair's_order": {"agree": 6, "disagree": 0}, "mean_difference": 0.164, "mean_absolute_difference_as_percent_of_the_mean_size": 9.6, "mean_absolute_difference_in_changes_between_members_as_percent_of_their_mean_size": 10.9}, "LDA against r²SCAN+rVV10": {"on_each_member's_sign": {"agree": 4, "disagree": 0}, "on_each_pair's_order": {"agree": 6, "disagree": 0}, "mean_difference": -0.331, "mean_absolute_difference_as_percent_of_the_mean_size": 19.4, "mean_absolute_difference_in_changes_between_members_as_percent_of_their_mean_size": 14.9}, "one-shot HSE06 against r²SCAN+rVV10": {"on_each_member's_sign": {"agree": 4, "disagree": 0}, "on_each_pair's_order": {"agree": 6, "disagree": 0}, "mean_difference": 0.337, "mean_absolute_difference_as_percent_of_the_mean_size": 19.9, "mean_absolute_difference_in_changes_between_members_as_percent_of_their_mean_size": 10.2}, "HSE06 against r²SCAN+rVV10": {"on_each_member's_sign": {"agree": 4, "disagree": 0}, "on_each_pair's_order": {"agree": 6, "disagree": 0}, "mean_difference": 0.332, "mean_absolute_difference_as_percent_of_the_mean_size": 19.5, "mean_absolute_difference_in_changes_between_members_as_percent_of_their_mean_size": 10.4}}}, {"quantity": "the mean surface energy of its two faces, against free HF at 0 K, in J/m²", "methods_and_checks": ["Single points, in VASP unless another code is named, on r²SCAN+rVV10 structures that the learned potential PET-MAD searched, at 0 K with static nuclei. One-shot HSE06 is HSE06's energy and levels on r²SCAN+rVV10's orbitals, without self-consistency. It hasn't been checked against measurements. A search with twice the effort, from another seed, found a lower form, by over 0.02 J/m², in 3 of 34 films with an ending or moved ions that keep their phase. The largest gain was 0.09 J/m², or 8% of their mean surface energy. The records give the forms so found, but a film with no such start may have missed as much."], "members": [{"member": "1 × (HF taken up) on each face", "note": "A film that we count as having left this phase is 0.59 J/m² lower in r²SCAN+rVV10. Any faces with which it leaves its phase are passed over, so its faces needn't be those that it has at other thicknesses. The bare film that its change counts from is only metastable, 0.54 J/m² over one that has left the phase, in r²SCAN+rVV10.", "r²SCAN+rVV10": 0.662, "r²SCAN": 0.483, "PBEsol": 0.501, "LDA": 0.548, "one-shot HSE06": 0.494, "HSE06": 0.491}, {"member": "2 × (HF taken up) on each face", "note": "A film that we count as having left this phase is 0.02 J/m² lower in r²SCAN+rVV10. The bare film that its change counts from is only metastable, 0.54 J/m² over one that has left the phase, in r²SCAN+rVV10.", "r²SCAN+rVV10": -1.002, "r²SCAN": -1.082, "PBEsol": -0.949, "LDA": -1.207, "one-shot HSE06": -0.917, "HSE06": -0.922}], "agreement": {"margin": 0.02, "all methods": {"on_each_member's_sign": {"agree": 2, "disagree": 0}, "on_each_pair's_order": {"agree": 1, "disagree": 0}}, "r²SCAN against r²SCAN+rVV10": {"on_each_member's_sign": {"agree": 2, "disagree": 0}, "on_each_pair's_order": {"agree": 1, "disagree": 0}, "mean_difference": -0.13, "mean_absolute_difference_as_percent_of_the_mean_size": 15.6, "mean_absolute_difference_in_changes_between_members_as_percent_of_their_mean_size": 5.9}, "PBEsol against r²SCAN+rVV10": {"on_each_member's_sign": {"agree": 2, "disagree": 0}, "on_each_pair's_order": {"agree": 1, "disagree": 0}, "mean_difference": -0.054, "mean_absolute_difference_as_percent_of_the_mean_size": 12.9, "mean_absolute_difference_in_changes_between_members_as_percent_of_their_mean_size": 12.9}, "LDA against r²SCAN+rVV10": {"on_each_member's_sign": {"agree": 2, "disagree": 0}, "on_each_pair's_order": {"agree": 1, "disagree": 0}, "mean_difference": -0.16, "mean_absolute_difference_as_percent_of_the_mean_size": 19.2, "mean_absolute_difference_in_changes_between_members_as_percent_of_their_mean_size": 5.5}, "one-shot HSE06 against r²SCAN+rVV10": {"on_each_member's_sign": {"agree": 2, "disagree": 0}, "on_each_pair's_order": {"agree": 1, "disagree": 0}, "mean_difference": -0.0415, "mean_absolute_difference_as_percent_of_the_mean_size": 15.2, "mean_absolute_difference_in_changes_between_members_as_percent_of_their_mean_size": 15.2}, "HSE06 against r²SCAN+rVV10": {"on_each_member's_sign": {"agree": 2, "disagree": 0}, "on_each_pair's_order": {"agree": 1, "disagree": 0}, "mean_difference": -0.0455, "mean_absolute_difference_as_percent_of_the_mean_size": 15.1, "mean_absolute_difference_in_changes_between_members_as_percent_of_their_mean_size": 15.1}}}, {"quantity": "the film's energy over the compound's usual crystal, against free HF at 0 K, in meV per cation", "methods_and_checks": ["Single points, in VASP unless another code is named, on r²SCAN+rVV10 structures that the learned potential PET-MAD searched, at 0 K with static nuclei. One-shot HSE06 is HSE06's energy and levels on r²SCAN+rVV10's orbitals, without self-consistency. It hasn't been checked against measurements. A search with twice the effort, from another seed, found a lower form, by over 0.02 J/m², in 3 of 34 films with an ending or moved ions that keep their phase. The largest gain was 0.09 J/m², or 8% of their mean surface energy. The records give the forms so found, but a film with no such start may have missed as much."], "members": [{"member": "1 × (HF taken up) on each face", "note": "A film that we count as having left this phase is 0.59 J/m² lower in r²SCAN+rVV10. Any faces with which it leaves its phase are passed over, so its faces needn't be those that it has at other thicknesses. The bare film that its change counts from is only metastable, 0.54 J/m² over one that has left the phase, in r²SCAN+rVV10.", "r²SCAN+rVV10": 243.1, "r²SCAN": 212.8, "PBEsol": 216.4, "LDA": 205.4, "one-shot HSE06": 232.6, "HSE06": 230.5}, {"member": "2 × (HF taken up) on each face", "note": "A film that we count as having left this phase is 0.02 J/m² lower in r²SCAN+rVV10. The bare film that its change counts from is only metastable, 0.54 J/m² over one that has left the phase, in r²SCAN+rVV10.", "r²SCAN+rVV10": -215.0, "r²SCAN": -218.0, "PBEsol": -182.5, "LDA": -277.3, "one-shot HSE06": -155.8, "HSE06": -158.4}], "agreement": {"margin": 3.0, "all methods": {"on_each_member's_sign": {"agree": 2, "disagree": 0}, "on_each_pair's_order": {"agree": 1, "disagree": 0}}, "r²SCAN against r²SCAN+rVV10": {"on_each_member's_sign": {"agree": 2, "disagree": 0}, "on_each_pair's_order": {"agree": 1, "disagree": 0}, "mean_difference": -16.6, "mean_absolute_difference_as_percent_of_the_mean_size": 7.3, "mean_absolute_difference_in_changes_between_members_as_percent_of_their_mean_size": 6.0}, "PBEsol against r²SCAN+rVV10": {"on_each_member's_sign": {"agree": 2, "disagree": 0}, "on_each_pair's_order": {"agree": 1, "disagree": 0}, "mean_difference": 2.9, "mean_absolute_difference_as_percent_of_the_mean_size": 12.9, "mean_absolute_difference_in_changes_between_members_as_percent_of_their_mean_size": 12.9}, "LDA against r²SCAN+rVV10": {"on_each_member's_sign": {"agree": 2, "disagree": 0}, "on_each_pair's_order": {"agree": 1, "disagree": 0}, "mean_difference": -50.0, "mean_absolute_difference_as_percent_of_the_mean_size": 21.8, "mean_absolute_difference_in_changes_between_members_as_percent_of_their_mean_size": 5.4}, "one-shot HSE06 against r²SCAN+rVV10": {"on_each_member's_sign": {"agree": 2, "disagree": 0}, "on_each_pair's_order": {"agree": 1, "disagree": 0}, "mean_difference": 24.3, "mean_absolute_difference_as_percent_of_the_mean_size": 15.2, "mean_absolute_difference_in_changes_between_members_as_percent_of_their_mean_size": 15.2}, "HSE06 against r²SCAN+rVV10": {"on_each_member's_sign": {"agree": 2, "disagree": 0}, "on_each_pair's_order": {"agree": 1, "disagree": 0}, "mean_difference": 22.0, "mean_absolute_difference_as_percent_of_the_mean_size": 15.1, "mean_absolute_difference_in_changes_between_members_as_percent_of_their_mean_size": 15.1}}}, {"quantity": "the energy of the change from the bare film, against free HF at 0 K, in eV for each (HF taken up)", "methods_and_checks": ["Single points, in VASP unless another code is named, on r²SCAN+rVV10 structures that the learned potential PET-MAD searched, at 0 K with static nuclei. One-shot HSE06 is HSE06's energy and levels on r²SCAN+rVV10's orbitals, without self-consistency. It hasn't been checked against measurements. A search with twice the effort, from another seed, found a lower form, by over 0.02 J/m², in 3 of 34 films with an ending or moved ions that keep their phase. The largest gain was 0.09 J/m², or 8% of their mean surface energy. The records give the forms so found, but a film with no such start may have missed as much."], "members": [{"member": "1 × (HF taken up) on each face", "note": "A film that we count as having left this phase is 0.59 J/m² lower in r²SCAN+rVV10. Any faces with which it leaves its phase are passed over, so its faces needn't be those that it has at other thicknesses. The bare film that its change counts from is only metastable, 0.54 J/m² over one that has left the phase, in r²SCAN+rVV10.", "r²SCAN+rVV10": -2.436, "r²SCAN": -2.296, "PBEsol": -2.186, "LDA": -2.649, "one-shot HSE06": -2.131, "HSE06": -2.136}, {"member": "2 × (HF taken up) on each face", "note": "A film that we count as having left this phase is 0.02 J/m² lower in r²SCAN+rVV10. The bare film that its change counts from is only metastable, 0.54 J/m² over one that has left the phase, in r²SCAN+rVV10.", "r²SCAN+rVV10": -2.592, "r²SCAN": -2.441, "PBEsol": -2.29, "LDA": -2.773, "one-shot HSE06": -2.231, "HSE06": -2.234}], "agreement": {"margin": 0.03, "all methods": {"on_each_member's_sign": {"agree": 2, "disagree": 0}, "on_each_pair's_order": {"agree": 1, "disagree": 0}}, "r²SCAN against r²SCAN+rVV10": {"on_each_member's_sign": {"agree": 2, "disagree": 0}, "on_each_pair's_order": {"agree": 1, "disagree": 0}, "mean_difference": 0.146, "mean_absolute_difference_as_percent_of_the_mean_size": 5.8, "mean_absolute_difference_in_changes_between_members_as_percent_of_their_mean_size": 7.1}, "PBEsol against r²SCAN+rVV10": {"on_each_member's_sign": {"agree": 2, "disagree": 0}, "on_each_pair's_order": {"agree": 1, "disagree": 0}, "mean_difference": 0.276, "mean_absolute_difference_as_percent_of_the_mean_size": 11.0, "mean_absolute_difference_in_changes_between_members_as_percent_of_their_mean_size": 33.3}, "LDA against r²SCAN+rVV10": {"on_each_member's_sign": {"agree": 2, "disagree": 0}, "on_each_pair's_order": {"agree": 1, "disagree": 0}, "mean_difference": -0.197, "mean_absolute_difference_as_percent_of_the_mean_size": 7.8, "mean_absolute_difference_in_changes_between_members_as_percent_of_their_mean_size": 20.5}, "one-shot HSE06 against r²SCAN+rVV10": {"on_each_member's_sign": {"agree": 2, "disagree": 0}, "on_each_pair's_order": {"agree": 1, "disagree": 0}, "mean_difference": 0.333, "mean_absolute_difference_as_percent_of_the_mean_size": 13.2, "mean_absolute_difference_in_changes_between_members_as_percent_of_their_mean_size": 35.9}, "HSE06 against r²SCAN+rVV10": {"on_each_member's_sign": {"agree": 2, "disagree": 0}, "on_each_pair's_order": {"agree": 1, "disagree": 0}, "mean_difference": 0.329, "mean_absolute_difference_as_percent_of_the_mean_size": 13.1, "mean_absolute_difference_in_changes_between_members_as_percent_of_their_mean_size": 37.2}}}, {"quantity": "the mean surface energy of its two faces, against free HCl at 0 K, in J/m²", "methods_and_checks": ["Single points, in VASP unless another code is named, on r²SCAN+rVV10 structures that the learned potential PET-MAD searched, at 0 K with static nuclei. One-shot HSE06 is HSE06's energy and levels on r²SCAN+rVV10's orbitals, without self-consistency. It hasn't been checked against measurements. A search with twice the effort, from another seed, found a lower form, by over 0.02 J/m², in 3 of 34 films with an ending or moved ions that keep their phase. The largest gain was 0.09 J/m², or 8% of their mean surface energy. The records give the forms so found, but a film with no such start may have missed as much."], "members": [{"member": "1 × (HCl taken up) on each face", "note": "A film that we count as having left this phase is 0.37 J/m² lower in r²SCAN+rVV10. Any faces with which it leaves its phase are passed over, so its faces needn't be those that it has at other thicknesses. It was cut through a plane of cations, which left at least one face grooved or stepped, with its outer plane only partly filled. Its layers here are equal groups of cations in order of their heights as cut, and one may span two planes. It lies on another cut of the crystal than the one that breaks the fewest bonds, on which it ended higher or left its phase. Like films may lie on either cut, and a difference between them can be mainly due to that. The bare film that its change counts from lies on another cut of the crystal, so that change includes rearranging the film from one cut to the other. The bare film that its change counts from is only metastable, 0.54 J/m² over one that has left the phase, in r²SCAN+rVV10.", "r²SCAN+rVV10": 0.818, "r²SCAN": 0.645, "PBEsol": 0.585, "LDA": 0.674, "one-shot HSE06": 0.544, "HSE06": 0.541}, {"member": "2 × (HCl taken up) on each face", "note": "A film that we count as having left this phase is 0.28 J/m² lower in r²SCAN+rVV10. Any faces with which it leaves its phase are passed over, so its faces needn't be those that it has at other thicknesses. The bare film that its change counts from is only metastable, 0.54 J/m² over one that has left the phase, in r²SCAN+rVV10.", "r²SCAN+rVV10": -0.012, "r²SCAN": 0.006, "PBEsol": -0.023, "LDA": -0.264, "one-shot HSE06": 0.098, "HSE06": 0.093}], "agreement": {"margin": 0.02, "all methods": {"on_each_member's_sign": {"agree": 1, "disagree": 1}, "on_each_pair's_order": {"agree": 1, "disagree": 0}}, "r²SCAN against r²SCAN+rVV10": {"on_each_member's_sign": {"agree": 1, "disagree": 0, "too_close_to_tell": 1}, "on_each_pair's_order": {"agree": 1, "disagree": 0}, "mean_difference": -0.0775, "mean_absolute_difference_as_percent_of_the_mean_size": 23.0, "mean_absolute_difference_in_changes_between_members_as_percent_of_their_mean_size": 23.0}, "PBEsol against r²SCAN+rVV10": {"on_each_member's_sign": {"agree": 1, "disagree": 0, "too_close_to_tell": 1}, "on_each_pair's_order": {"agree": 1, "disagree": 0}, "mean_difference": -0.122, "mean_absolute_difference_as_percent_of_the_mean_size": 29.4, "mean_absolute_difference_in_changes_between_members_as_percent_of_their_mean_size": 26.7}, "LDA against r²SCAN+rVV10": {"on_each_member's_sign": {"agree": 1, "disagree": 0, "too_close_to_tell": 1}, "on_each_pair's_order": {"agree": 1, "disagree": 0}, "mean_difference": -0.198, "mean_absolute_difference_as_percent_of_the_mean_size": 47.7, "mean_absolute_difference_in_changes_between_members_as_percent_of_their_mean_size": 13.0}, "one-shot HSE06 against r²SCAN+rVV10": {"on_each_member's_sign": {"agree": 1, "disagree": 0, "too_close_to_tell": 1}, "on_each_pair's_order": {"agree": 1, "disagree": 0}, "mean_difference": -0.082, "mean_absolute_difference_as_percent_of_the_mean_size": 46.3, "mean_absolute_difference_in_changes_between_members_as_percent_of_their_mean_size": 46.3}, "HSE06 against r²SCAN+rVV10": {"on_each_member's_sign": {"agree": 1, "disagree": 0, "too_close_to_tell": 1}, "on_each_pair's_order": {"agree": 1, "disagree": 0}, "mean_difference": -0.086, "mean_absolute_difference_as_percent_of_the_mean_size": 46.0, "mean_absolute_difference_in_changes_between_members_as_percent_of_their_mean_size": 46.0}}}, {"quantity": "the film's energy over the compound's usual crystal, against free HCl at 0 K, in meV per cation", "methods_and_checks": ["Single points, in VASP unless another code is named, on r²SCAN+rVV10 structures that the learned potential PET-MAD searched, at 0 K with static nuclei. One-shot HSE06 is HSE06's energy and levels on r²SCAN+rVV10's orbitals, without self-consistency. It hasn't been checked against measurements. A search with twice the effort, from another seed, found a lower form, by over 0.02 J/m², in 3 of 34 films with an ending or moved ions that keep their phase. The largest gain was 0.09 J/m², or 8% of their mean surface energy. The records give the forms so found, but a film with no such start may have missed as much."], "members": [{"member": "1 × (HCl taken up) on each face", "note": "A film that we count as having left this phase is 0.37 J/m² lower in r²SCAN+rVV10. Any faces with which it leaves its phase are passed over, so its faces needn't be those that it has at other thicknesses. It was cut through a plane of cations, which left at least one face grooved or stepped, with its outer plane only partly filled. Its layers here are equal groups of cations in order of their heights as cut, and one may span two planes. It lies on another cut of the crystal than the one that breaks the fewest bonds, on which it ended higher or left its phase. Like films may lie on either cut, and a difference between them can be mainly due to that. The bare film that its change counts from lies on another cut of the crystal, so that change includes rearranging the film from one cut to the other. The bare film that its change counts from is only metastable, 0.54 J/m² over one that has left the phase, in r²SCAN+rVV10.", "r²SCAN+rVV10": 286.0, "r²SCAN": 257.3, "PBEsol": 239.8, "LDA": 240.1, "one-shot HSE06": 246.3, "HSE06": 244.1}, {"member": "2 × (HCl taken up) on each face", "note": "A film that we count as having left this phase is 0.28 J/m² lower in r²SCAN+rVV10. Any faces with which it leaves its phase are passed over, so its faces needn't be those that it has at other thicknesses. The bare film that its change counts from is only metastable, 0.54 J/m² over one that has left the phase, in r²SCAN+rVV10.", "r²SCAN+rVV10": 57.6, "r²SCAN": 81.4, "PBEsol": 72.4, "LDA": -17.8, "one-shot HSE06": 123.6, "HSE06": 120.8}], "agreement": {"margin": 3.0, "all methods": {"on_each_member's_sign": {"agree": 1, "disagree": 1}, "on_each_pair's_order": {"agree": 1, "disagree": 0}}, "r²SCAN against r²SCAN+rVV10": {"on_each_member's_sign": {"agree": 2, "disagree": 0}, "on_each_pair's_order": {"agree": 1, "disagree": 0}, "mean_difference": -2.45, "mean_absolute_difference_as_percent_of_the_mean_size": 15.3, "mean_absolute_difference_in_changes_between_members_as_percent_of_their_mean_size": 23.0}, "PBEsol against r²SCAN+rVV10": {"on_each_member's_sign": {"agree": 2, "disagree": 0}, "on_each_pair's_order": {"agree": 1, "disagree": 0}, "mean_difference": -15.7, "mean_absolute_difference_as_percent_of_the_mean_size": 17.8, "mean_absolute_difference_in_changes_between_members_as_percent_of_their_mean_size": 26.7}, "LDA against r²SCAN+rVV10": {"on_each_member's_sign": {"agree": 1, "disagree": 1}, "on_each_pair's_order": {"agree": 1, "disagree": 0}, "mean_difference": -60.7, "mean_absolute_difference_as_percent_of_the_mean_size": 35.3, "mean_absolute_difference_in_changes_between_members_as_percent_of_their_mean_size": 12.9}, "one-shot HSE06 against r²SCAN+rVV10": {"on_each_member's_sign": {"agree": 2, "disagree": 0}, "on_each_pair's_order": {"agree": 1, "disagree": 0}, "mean_difference": 13.2, "mean_absolute_difference_as_percent_of_the_mean_size": 30.8, "mean_absolute_difference_in_changes_between_members_as_percent_of_their_mean_size": 46.3}, "HSE06 against r²SCAN+rVV10": {"on_each_member's_sign": {"agree": 2, "disagree": 0}, "on_each_pair's_order": {"agree": 1, "disagree": 0}, "mean_difference": 10.6, "mean_absolute_difference_as_percent_of_the_mean_size": 30.6, "mean_absolute_difference_in_changes_between_members_as_percent_of_their_mean_size": 46.0}}}, {"quantity": "the energy of the change from the bare film, against free HCl at 0 K, in eV for each (HCl taken up)", "methods_and_checks": ["Single points, in VASP unless another code is named, on r²SCAN+rVV10 structures that the learned potential PET-MAD searched, at 0 K with static nuclei. One-shot HSE06 is HSE06's energy and levels on r²SCAN+rVV10's orbitals, without self-consistency. It hasn't been checked against measurements. A search with twice the effort, from another seed, found a lower form, by over 0.02 J/m², in 3 of 34 films with an ending or moved ions that keep their phase. The largest gain was 0.09 J/m², or 8% of their mean surface energy. The records give the forms so found, but a film with no such start may have missed as much."], "members": [{"member": "1 × (HCl taken up) on each face", "note": "A film that we count as having left this phase is 0.37 J/m² lower in r²SCAN+rVV10. Any faces with which it leaves its phase are passed over, so its faces needn't be those that it has at other thicknesses. It was cut through a plane of cations, which left at least one face grooved or stepped, with its outer plane only partly filled. Its layers here are equal groups of cations in order of their heights as cut, and one may span two planes. It lies on another cut of the crystal than the one that breaks the fewest bonds, on which it ended higher or left its phase. Like films may lie on either cut, and a difference between them can be mainly due to that. The bare film that its change counts from lies on another cut of the crystal, so that change includes rearranging the film from one cut to the other. The bare film that its change counts from is only metastable, 0.54 J/m² over one that has left the phase, in r²SCAN+rVV10.", "r²SCAN+rVV10": -2.178, "r²SCAN": -2.029, "PBEsol": -2.046, "LDA": -2.441, "one-shot HSE06": -2.049, "HSE06": -2.054}, {"member": "2 × (HCl taken up) on each face", "note": "A film that we count as having left this phase is 0.28 J/m² lower in r²SCAN+rVV10. Any faces with which it leaves its phase are passed over, so its faces needn't be those that it has at other thicknesses. The bare film that its change counts from is only metastable, 0.54 J/m² over one that has left the phase, in r²SCAN+rVV10.", "r²SCAN+rVV10": -1.774, "r²SCAN": -1.542, "PBEsol": -1.525, "LDA": -1.994, "one-shot HSE06": -1.393, "HSE06": -1.397}], "agreement": {"margin": 0.03, "all methods": {"on_each_member's_sign": {"agree": 2, "disagree": 0}, "on_each_pair's_order": {"agree": 1, "disagree": 0}}, "r²SCAN against r²SCAN+rVV10": {"on_each_member's_sign": {"agree": 2, "disagree": 0}, "on_each_pair's_order": {"agree": 1, "disagree": 0}, "mean_difference": 0.191, "mean_absolute_difference_as_percent_of_the_mean_size": 9.6, "mean_absolute_difference_in_changes_between_members_as_percent_of_their_mean_size": 20.5}, "PBEsol against r²SCAN+rVV10": {"on_each_member's_sign": {"agree": 2, "disagree": 0}, "on_each_pair's_order": {"agree": 1, "disagree": 0}, "mean_difference": 0.191, "mean_absolute_difference_as_percent_of_the_mean_size": 9.6, "mean_absolute_difference_in_changes_between_members_as_percent_of_their_mean_size": 29.0}, "LDA against r²SCAN+rVV10": {"on_each_member's_sign": {"agree": 2, "disagree": 0}, "on_each_pair's_order": {"agree": 1, "disagree": 0}, "mean_difference": -0.241, "mean_absolute_difference_as_percent_of_the_mean_size": 12.2, "mean_absolute_difference_in_changes_between_members_as_percent_of_their_mean_size": 10.6}, "one-shot HSE06 against r²SCAN+rVV10": {"on_each_member's_sign": {"agree": 2, "disagree": 0}, "on_each_pair's_order": {"agree": 1, "disagree": 0}, "mean_difference": 0.255, "mean_absolute_difference_as_percent_of_the_mean_size": 12.9, "mean_absolute_difference_in_changes_between_members_as_percent_of_their_mean_size": 62.4}, "HSE06 against r²SCAN+rVV10": {"on_each_member's_sign": {"agree": 2, "disagree": 0}, "on_each_pair's_order": {"agree": 1, "disagree": 0}, "mean_difference": 0.251, "mean_absolute_difference_as_percent_of_the_mean_size": 12.7, "mean_absolute_difference_in_changes_between_members_as_percent_of_their_mean_size": 62.6}}}, {"quantity": "the mean surface energy of its two faces, against free NH3 at 0 K, in J/m²", "methods_and_checks": ["Single points, in VASP unless another code is named, on r²SCAN+rVV10 structures that the learned potential PET-MAD searched, at 0 K with static nuclei. One-shot HSE06 is HSE06's energy and levels on r²SCAN+rVV10's orbitals, without self-consistency. r²SCAN+rVV10's adsorption energies of water, with no vibrations, against 10 heats measured on oxides' powders: 39% off on average (our mark is 25%), and 10 are too large in size; the changes between them are 59% off (mark 50%), and 26 of 33 go the right way. This missed our marks. r²SCAN+rVV10's adsorption energies of water and ammonia, with no vibrations, against 6 from thermal desorption off single faces of TiO2 and MgO: 24% off on average (our mark is 25%), and 5 are too large in size; the changes between them are 40% off (mark 50%), and 6 of 6 go the right way. This met our marks. r²SCAN+rVV10's surface energies with water, against 7 measured on powders: 62% off on average (our mark is 25%), and 0 are too large in size; the changes between them are 92% off (mark 50%), and 13 of 17 go the right way. This missed our marks. A search with twice the effort, from another seed, found a lower form, by over 0.02 J/m², in 3 of 34 films with an ending or moved ions that keep their phase. The largest gain was 0.09 J/m², or 8% of their mean surface energy. The records give the forms so found, but a film with no such start may have missed as much."], "members": [{"member": "1 × (NH3 taken up) on each face", "note": "A film that we count as having left this phase is 0.62 J/m² lower in r²SCAN+rVV10. Any faces with which it leaves its phase are passed over, so its faces needn't be those that it has at other thicknesses. The bare film that its change counts from is only metastable, 0.54 J/m² over one that has left the phase, in r²SCAN+rVV10.", "r²SCAN+rVV10": 1.397, "r²SCAN": 1.266, "PBEsol": 1.154, "LDA": 1.132, "one-shot HSE06": 1.23, "HSE06": 1.226}, {"member": "2 × (NH3 taken up) on each face", "note": "A film that we count as having left this phase is 0.61 J/m² lower in r²SCAN+rVV10. Any faces with which it leaves its phase are passed over, so its faces needn't be those that it has at other thicknesses. The bare film that its change counts from is only metastable, 0.54 J/m² over one that has left the phase, in r²SCAN+rVV10.", "r²SCAN+rVV10": 0.9, "r²SCAN": 0.893, "PBEsol": 0.732, "LDA": 0.436, "one-shot HSE06": 0.983, "HSE06": 0.978}], "agreement": {"margin": 0.02, "all methods": {"on_each_member's_sign": {"agree": 2, "disagree": 0}, "on_each_pair's_order": {"agree": 1, "disagree": 0}}, "r²SCAN against r²SCAN+rVV10": {"on_each_member's_sign": {"agree": 2, "disagree": 0}, "on_each_pair's_order": {"agree": 1, "disagree": 0}, "mean_difference": -0.069, "mean_absolute_difference_as_percent_of_the_mean_size": 6.0, "mean_absolute_difference_in_changes_between_members_as_percent_of_their_mean_size": 24.9}, "PBEsol against r²SCAN+rVV10": {"on_each_member's_sign": {"agree": 2, "disagree": 0}, "on_each_pair's_order": {"agree": 1, "disagree": 0}, "mean_difference": -0.206, "mean_absolute_difference_as_percent_of_the_mean_size": 17.9, "mean_absolute_difference_in_changes_between_members_as_percent_of_their_mean_size": 15.1}, "LDA against r²SCAN+rVV10": {"on_each_member's_sign": {"agree": 2, "disagree": 0}, "on_each_pair's_order": {"agree": 1, "disagree": 0}, "mean_difference": -0.365, "mean_absolute_difference_as_percent_of_the_mean_size": 31.7, "mean_absolute_difference_in_changes_between_members_as_percent_of_their_mean_size": 40.0}, "one-shot HSE06 against r²SCAN+rVV10": {"on_each_member's_sign": {"agree": 2, "disagree": 0}, "on_each_pair's_order": {"agree": 1, "disagree": 0}, "mean_difference": -0.042, "mean_absolute_difference_as_percent_of_the_mean_size": 10.9, "mean_absolute_difference_in_changes_between_members_as_percent_of_their_mean_size": 50.3}, "HSE06 against r²SCAN+rVV10": {"on_each_member's_sign": {"agree": 2, "disagree": 0}, "on_each_pair's_order": {"agree": 1, "disagree": 0}, "mean_difference": -0.0465, "mean_absolute_difference_as_percent_of_the_mean_size": 10.8, "mean_absolute_difference_in_changes_between_members_as_percent_of_their_mean_size": 50.1}}}, {"quantity": "the film's energy over the compound's usual crystal, against free NH3 at 0 K, in meV per cation", "methods_and_checks": ["Single points, in VASP unless another code is named, on r²SCAN+rVV10 structures that the learned potential PET-MAD searched, at 0 K with static nuclei. One-shot HSE06 is HSE06's energy and levels on r²SCAN+rVV10's orbitals, without self-consistency. r²SCAN+rVV10's adsorption energies of water, with no vibrations, against 10 heats measured on oxides' powders: 39% off on average (our mark is 25%), and 10 are too large in size; the changes between them are 59% off (mark 50%), and 26 of 33 go the right way. This missed our marks. r²SCAN+rVV10's adsorption energies of water and ammonia, with no vibrations, against 6 from thermal desorption off single faces of TiO2 and MgO: 24% off on average (our mark is 25%), and 5 are too large in size; the changes between them are 40% off (mark 50%), and 6 of 6 go the right way. This met our marks. r²SCAN+rVV10's surface energies with water, against 7 measured on powders: 62% off on average (our mark is 25%), and 0 are too large in size; the changes between them are 92% off (mark 50%), and 13 of 17 go the right way. This missed our marks. A search with twice the effort, from another seed, found a lower form, by over 0.02 J/m², in 3 of 34 films with an ending or moved ions that keep their phase. The largest gain was 0.09 J/m², or 8% of their mean surface energy. The records give the forms so found, but a film with no such start may have missed as much."], "members": [{"member": "1 × (NH3 taken up) on each face", "note": "A film that we count as having left this phase is 0.62 J/m² lower in r²SCAN+rVV10. Any faces with which it leaves its phase are passed over, so its faces needn't be those that it has at other thicknesses. The bare film that its change counts from is only metastable, 0.54 J/m² over one that has left the phase, in r²SCAN+rVV10.", "r²SCAN+rVV10": 445.3, "r²SCAN": 428.2, "PBEsol": 396.2, "LDA": 366.2, "one-shot HSE06": 435.1, "HSE06": 432.8}, {"member": "2 × (NH3 taken up) on each face", "note": "A film that we count as having left this phase is 0.61 J/m² lower in r²SCAN+rVV10. Any faces with which it leaves its phase are passed over, so its faces needn't be those that it has at other thicknesses. The bare film that its change counts from is only metastable, 0.54 J/m² over one that has left the phase, in r²SCAN+rVV10.", "r²SCAN+rVV10": 308.5, "r²SCAN": 325.5, "PBEsol": 280.1, "LDA": 174.6, "one-shot HSE06": 367.0, "HSE06": 364.4}], "agreement": {"margin": 3.0, "all methods": {"on_each_member's_sign": {"agree": 2, "disagree": 0}, "on_each_pair's_order": {"agree": 1, "disagree": 0}}, "r²SCAN against r²SCAN+rVV10": {"on_each_member's_sign": {"agree": 2, "disagree": 0}, "on_each_pair's_order": {"agree": 1, "disagree": 0}, "mean_difference": -0.05, "mean_absolute_difference_as_percent_of_the_mean_size": 4.5, "mean_absolute_difference_in_changes_between_members_as_percent_of_their_mean_size": 24.9}, "PBEsol against r²SCAN+rVV10": {"on_each_member's_sign": {"agree": 2, "disagree": 0}, "on_each_pair's_order": {"agree": 1, "disagree": 0}, "mean_difference": -38.8, "mean_absolute_difference_as_percent_of_the_mean_size": 10.3, "mean_absolute_difference_in_changes_between_members_as_percent_of_their_mean_size": 15.1}, "LDA against r²SCAN+rVV10": {"on_each_member's_sign": {"agree": 2, "disagree": 0}, "on_each_pair's_order": {"agree": 1, "disagree": 0}, "mean_difference": -107.0, "mean_absolute_difference_as_percent_of_the_mean_size": 28.3, "mean_absolute_difference_in_changes_between_members_as_percent_of_their_mean_size": 40.1}, "one-shot HSE06 against r²SCAN+rVV10": {"on_each_member's_sign": {"agree": 2, "disagree": 0}, "on_each_pair's_order": {"agree": 1, "disagree": 0}, "mean_difference": 24.2, "mean_absolute_difference_as_percent_of_the_mean_size": 9.1, "mean_absolute_difference_in_changes_between_members_as_percent_of_their_mean_size": 50.2}, "HSE06 against r²SCAN+rVV10": {"on_each_member's_sign": {"agree": 2, "disagree": 0}, "on_each_pair's_order": {"agree": 1, "disagree": 0}, "mean_difference": 21.7, "mean_absolute_difference_as_percent_of_the_mean_size": 9.1, "mean_absolute_difference_in_changes_between_members_as_percent_of_their_mean_size": 50.0}}}, {"quantity": "the energy of the change from the bare film, against free NH3 at 0 K, in eV for each (NH3 taken up)", "methods_and_checks": ["Single points, in VASP unless another code is named, on r²SCAN+rVV10 structures that the learned potential PET-MAD searched, at 0 K with static nuclei. One-shot HSE06 is HSE06's energy and levels on r²SCAN+rVV10's orbitals, without self-consistency. r²SCAN+rVV10's adsorption energies of water, with no vibrations, against 10 heats measured on oxides' powders: 39% off on average (our mark is 25%), and 10 are too large in size; the changes between them are 59% off (mark 50%), and 26 of 33 go the right way. This missed our marks. r²SCAN+rVV10's adsorption energies of water and ammonia, with no vibrations, against 6 from thermal desorption off single faces of TiO2 and MgO: 24% off on average (our mark is 25%), and 5 are too large in size; the changes between them are 40% off (mark 50%), and 6 of 6 go the right way. This met our marks. r²SCAN+rVV10's surface energies with water, against 7 measured on powders: 62% off on average (our mark is 25%), and 0 are too large in size; the changes between them are 92% off (mark 50%), and 13 of 17 go the right way. This missed our marks. A search with twice the effort, from another seed, found a lower form, by over 0.02 J/m², in 3 of 34 films with an ending or moved ions that keep their phase. The largest gain was 0.09 J/m², or 8% of their mean surface energy. The records give the forms so found, but a film with no such start may have missed as much."], "members": [{"member": "1 × (NH3 taken up) on each face", "note": "A film that we count as having left this phase is 0.62 J/m² lower in r²SCAN+rVV10. Any faces with which it leaves its phase are passed over, so its faces needn't be those that it has at other thicknesses. The bare film that its change counts from is only metastable, 0.54 J/m² over one that has left the phase, in r²SCAN+rVV10.", "r²SCAN+rVV10": -1.222, "r²SCAN": -1.004, "PBEsol": -1.107, "LDA": -1.685, "one-shot HSE06": -0.916, "HSE06": -0.922}, {"member": "2 × (NH3 taken up) on each face", "note": "A film that we count as having left this phase is 0.61 J/m² lower in r²SCAN+rVV10. Any faces with which it leaves its phase are passed over, so its faces needn't be those that it has at other thicknesses. The bare film that its change counts from is only metastable, 0.54 J/m² over one that has left the phase, in r²SCAN+rVV10.", "r²SCAN+rVV10": -1.021, "r²SCAN": -0.81, "PBEsol": -0.902, "LDA": -1.417, "one-shot HSE06": -0.662, "HSE06": -0.666}], "agreement": {"margin": 0.03, "all methods": {"on_each_member's_sign": {"agree": 2, "disagree": 0}, "on_each_pair's_order": {"agree": 1, "disagree": 0}}, "r²SCAN against r²SCAN+rVV10": {"on_each_member's_sign": {"agree": 2, "disagree": 0}, "on_each_pair's_order": {"agree": 1, "disagree": 0}, "mean_difference": 0.214, "mean_absolute_difference_as_percent_of_the_mean_size": 19.1, "mean_absolute_difference_in_changes_between_members_as_percent_of_their_mean_size": 3.5}, "PBEsol against r²SCAN+rVV10": {"on_each_member's_sign": {"agree": 2, "disagree": 0}, "on_each_pair's_order": {"agree": 1, "disagree": 0}, "mean_difference": 0.117, "mean_absolute_difference_as_percent_of_the_mean_size": 10.4, "mean_absolute_difference_in_changes_between_members_as_percent_of_their_mean_size": 2.0}, "LDA against r²SCAN+rVV10": {"on_each_member's_sign": {"agree": 2, "disagree": 0}, "on_each_pair's_order": {"agree": 1, "disagree": 0}, "mean_difference": -0.43, "mean_absolute_difference_as_percent_of_the_mean_size": 38.3, "mean_absolute_difference_in_changes_between_members_as_percent_of_their_mean_size": 33.3}, "one-shot HSE06 against r²SCAN+rVV10": {"on_each_member's_sign": {"agree": 2, "disagree": 0}, "on_each_pair's_order": {"agree": 1, "disagree": 0}, "mean_difference": 0.332, "mean_absolute_difference_as_percent_of_the_mean_size": 29.6, "mean_absolute_difference_in_changes_between_members_as_percent_of_their_mean_size": 26.4}, "HSE06 against r²SCAN+rVV10": {"on_each_member's_sign": {"agree": 2, "disagree": 0}, "on_each_pair's_order": {"agree": 1, "disagree": 0}, "mean_difference": 0.327, "mean_absolute_difference_as_percent_of_the_mean_size": 29.2, "mean_absolute_difference_in_changes_between_members_as_percent_of_their_mean_size": 27.4}}}, {"quantity": "the mean surface energy of its two faces, against free HF and H2O at 0 K, in J/m²", "methods_and_checks": ["Single points, in VASP unless another code is named, on r²SCAN+rVV10 structures that the learned potential PET-MAD searched, at 0 K with static nuclei. One-shot HSE06 is HSE06's energy and levels on r²SCAN+rVV10's orbitals, without self-consistency. It hasn't been checked against measurements. A search with twice the effort, from another seed, found a lower form, by over 0.02 J/m², in 3 of 34 films with an ending or moved ions that keep their phase. The largest gain was 0.09 J/m², or 8% of their mean surface energy. The records give the forms so found, but a film with no such start may have missed as much."], "members": [{"member": "1 × (O replaced by 2 F) on each face", "note": "A film that we count as having left this phase is 0.61 J/m² lower in r²SCAN+rVV10. Any faces with which it leaves its phase are passed over, so its faces needn't be those that it has at other thicknesses. The bare film that its change counts from is only metastable, 0.54 J/m² over one that has left the phase, in r²SCAN+rVV10.", "r²SCAN+rVV10": 0.478, "r²SCAN": 0.272, "PBEsol": 0.333, "LDA": 0.417, "one-shot HSE06": 0.273, "HSE06": 0.269}, {"member": "2 × (O replaced by 2 F) on each face", "note": "A film that we count as having left this phase is 0.14 J/m² lower in r²SCAN+rVV10. Any faces with which it leaves its phase are passed over, so its faces needn't be those that it has at other thicknesses. The bare film that its change counts from is only metastable, 0.54 J/m² over one that has left the phase, in r²SCAN+rVV10.", "r²SCAN+rVV10": -1.321, "r²SCAN": -1.47, "PBEsol": -1.233, "LDA": -1.383, "one-shot HSE06": -1.355, "HSE06": -1.357}], "agreement": {"margin": 0.02, "all methods": {"on_each_member's_sign": {"agree": 2, "disagree": 0}, "on_each_pair's_order": {"agree": 1, "disagree": 0}}, "r²SCAN against r²SCAN+rVV10": {"on_each_member's_sign": {"agree": 2, "disagree": 0}, "on_each_pair's_order": {"agree": 1, "disagree": 0}, "mean_difference": -0.177, "mean_absolute_difference_as_percent_of_the_mean_size": 19.7, "mean_absolute_difference_in_changes_between_members_as_percent_of_their_mean_size": 3.2}, "PBEsol against r²SCAN+rVV10": {"on_each_member's_sign": {"agree": 2, "disagree": 0}, "on_each_pair's_order": {"agree": 1, "disagree": 0}, "mean_difference": -0.0285, "mean_absolute_difference_as_percent_of_the_mean_size": 13.0, "mean_absolute_difference_in_changes_between_members_as_percent_of_their_mean_size": 13.0}, "LDA against r²SCAN+rVV10": {"on_each_member's_sign": {"agree": 2, "disagree": 0}, "on_each_pair's_order": {"agree": 1, "disagree": 0}, "mean_difference": -0.0615, "mean_absolute_difference_as_percent_of_the_mean_size": 6.8, "mean_absolute_difference_in_changes_between_members_as_percent_of_their_mean_size": 0.1}, "one-shot HSE06 against r²SCAN+rVV10": {"on_each_member's_sign": {"agree": 2, "disagree": 0}, "on_each_pair's_order": {"agree": 1, "disagree": 0}, "mean_difference": -0.119, "mean_absolute_difference_as_percent_of_the_mean_size": 13.3, "mean_absolute_difference_in_changes_between_members_as_percent_of_their_mean_size": 9.5}, "HSE06 against r²SCAN+rVV10": {"on_each_member's_sign": {"agree": 2, "disagree": 0}, "on_each_pair's_order": {"agree": 1, "disagree": 0}, "mean_difference": -0.122, "mean_absolute_difference_as_percent_of_the_mean_size": 13.6, "mean_absolute_difference_in_changes_between_members_as_percent_of_their_mean_size": 9.6}}}, {"quantity": "the film's energy over the compound's usual crystal, against free HF and H2O at 0 K, in meV per cation", "methods_and_checks": ["Single points, in VASP unless another code is named, on r²SCAN+rVV10 structures that the learned potential PET-MAD searched, at 0 K with static nuclei. One-shot HSE06 is HSE06's energy and levels on r²SCAN+rVV10's orbitals, without self-consistency. It hasn't been checked against measurements. A search with twice the effort, from another seed, found a lower form, by over 0.02 J/m², in 3 of 34 films with an ending or moved ions that keep their phase. The largest gain was 0.09 J/m², or 8% of their mean surface energy. The records give the forms so found, but a film with no such start may have missed as much."], "members": [{"member": "1 × (O replaced by 2 F) on each face", "note": "A film that we count as having left this phase is 0.61 J/m² lower in r²SCAN+rVV10. Any faces with which it leaves its phase are passed over, so its faces needn't be those that it has at other thicknesses. The bare film that its change counts from is only metastable, 0.54 J/m² over one that has left the phase, in r²SCAN+rVV10.", "r²SCAN+rVV10": 192.5, "r²SCAN": 154.7, "PBEsol": 170.2, "LDA": 169.4, "one-shot HSE06": 171.7, "HSE06": 169.3}, {"member": "2 × (O replaced by 2 F) on each face", "note": "A film that we count as having left this phase is 0.14 J/m² lower in r²SCAN+rVV10. Any faces with which it leaves its phase are passed over, so its faces needn't be those that it has at other thicknesses. The bare film that its change counts from is only metastable, 0.54 J/m² over one that has left the phase, in r²SCAN+rVV10.", "r²SCAN+rVV10": -302.7, "r²SCAN": -324.9, "PBEsol": -260.6, "LDA": -325.8, "one-shot HSE06": -276.4, "HSE06": -278.2}], "agreement": {"margin": 3.0, "all methods": {"on_each_member's_sign": {"agree": 2, "disagree": 0}, "on_each_pair's_order": {"agree": 1, "disagree": 0}}, "r²SCAN against r²SCAN+rVV10": {"on_each_member's_sign": {"agree": 2, "disagree": 0}, "on_each_pair's_order": {"agree": 1, "disagree": 0}, "mean_difference": -30.0, "mean_absolute_difference_as_percent_of_the_mean_size": 12.1, "mean_absolute_difference_in_changes_between_members_as_percent_of_their_mean_size": 3.2}, "PBEsol against r²SCAN+rVV10": {"on_each_member's_sign": {"agree": 2, "disagree": 0}, "on_each_pair's_order": {"agree": 1, "disagree": 0}, "mean_difference": 9.9, "mean_absolute_difference_as_percent_of_the_mean_size": 13.0, "mean_absolute_difference_in_changes_between_members_as_percent_of_their_mean_size": 13.0}, "LDA against r²SCAN+rVV10": {"on_each_member's_sign": {"agree": 2, "disagree": 0}, "on_each_pair's_order": {"agree": 1, "disagree": 0}, "mean_difference": -23.1, "mean_absolute_difference_as_percent_of_the_mean_size": 9.3, "mean_absolute_difference_in_changes_between_members_as_percent_of_their_mean_size": 0.0}, "one-shot HSE06 against r²SCAN+rVV10": {"on_each_member's_sign": {"agree": 2, "disagree": 0}, "on_each_pair's_order": {"agree": 1, "disagree": 0}, "mean_difference": 2.75, "mean_absolute_difference_as_percent_of_the_mean_size": 9.5, "mean_absolute_difference_in_changes_between_members_as_percent_of_their_mean_size": 9.5}, "HSE06 against r²SCAN+rVV10": {"on_each_member's_sign": {"agree": 2, "disagree": 0}, "on_each_pair's_order": {"agree": 1, "disagree": 0}, "mean_difference": 0.65, "mean_absolute_difference_as_percent_of_the_mean_size": 9.6, "mean_absolute_difference_in_changes_between_members_as_percent_of_their_mean_size": 9.6}}}, {"quantity": "the energy of the change from the bare film, against free HF and H2O at 0 K, in eV for each (O replaced by 2 F)", "methods_and_checks": ["Single points, in VASP unless another code is named, on r²SCAN+rVV10 structures that the learned potential PET-MAD searched, at 0 K with static nuclei. One-shot HSE06 is HSE06's energy and levels on r²SCAN+rVV10's orbitals, without self-consistency. It hasn't been checked against measurements. A search with twice the effort, from another seed, found a lower form, by over 0.02 J/m², in 3 of 34 films with an ending or moved ions that keep their phase. The largest gain was 0.09 J/m², or 8% of their mean surface energy. The records give the forms so found, but a film with no such start may have missed as much."], "members": [{"member": "1 × (O replaced by 2 F) on each face", "note": "A film that we count as having left this phase is 0.61 J/m² lower in r²SCAN+rVV10. Any faces with which it leaves its phase are passed over, so its faces needn't be those that it has at other thicknesses. The bare film that its change counts from is only metastable, 0.54 J/m² over one that has left the phase, in r²SCAN+rVV10.", "r²SCAN+rVV10": -2.739, "r²SCAN": -2.645, "PBEsol": -2.464, "LDA": -2.866, "one-shot HSE06": -2.497, "HSE06": -2.503}, {"member": "2 × (O replaced by 2 F) on each face", "note": "A film that we count as having left this phase is 0.14 J/m² lower in r²SCAN+rVV10. Any faces with which it leaves its phase are passed over, so its faces needn't be those that it has at other thicknesses. The bare film that its change counts from is only metastable, 0.54 J/m² over one that has left the phase, in r²SCAN+rVV10.", "r²SCAN+rVV10": -2.855, "r²SCAN": -2.761, "PBEsol": -2.524, "LDA": -2.918, "one-shot HSE06": -2.593, "HSE06": -2.594}], "agreement": {"margin": 0.03, "all methods": {"on_each_member's_sign": {"agree": 2, "disagree": 0}, "on_each_pair's_order": {"agree": 1, "disagree": 0}}, "r²SCAN against r²SCAN+rVV10": {"on_each_member's_sign": {"agree": 2, "disagree": 0}, "on_each_pair's_order": {"agree": 1, "disagree": 0}, "mean_difference": 0.094, "mean_absolute_difference_as_percent_of_the_mean_size": 3.4, "mean_absolute_difference_in_changes_between_members_as_percent_of_their_mean_size": 0.0}, "PBEsol against r²SCAN+rVV10": {"on_each_member's_sign": {"agree": 2, "disagree": 0}, "on_each_pair's_order": {"agree": 1, "disagree": 0}, "mean_difference": 0.303, "mean_absolute_difference_as_percent_of_the_mean_size": 10.8, "mean_absolute_difference_in_changes_between_members_as_percent_of_their_mean_size": 48.3}, "LDA against r²SCAN+rVV10": {"on_each_member's_sign": {"agree": 2, "disagree": 0}, "on_each_pair's_order": {"agree": 1, "disagree": 0}, "mean_difference": -0.095, "mean_absolute_difference_as_percent_of_the_mean_size": 3.4, "mean_absolute_difference_in_changes_between_members_as_percent_of_their_mean_size": 55.2}, "one-shot HSE06 against r²SCAN+rVV10": {"on_each_member's_sign": {"agree": 2, "disagree": 0}, "on_each_pair's_order": {"agree": 1, "disagree": 0}, "mean_difference": 0.252, "mean_absolute_difference_as_percent_of_the_mean_size": 9.0, "mean_absolute_difference_in_changes_between_members_as_percent_of_their_mean_size": 17.2}, "HSE06 against r²SCAN+rVV10": {"on_each_member's_sign": {"agree": 2, "disagree": 0}, "on_each_pair's_order": {"agree": 1, "disagree": 0}, "mean_difference": 0.248, "mean_absolute_difference_as_percent_of_the_mean_size": 8.9, "mean_absolute_difference_in_changes_between_members_as_percent_of_their_mean_size": 21.6}}}, {"quantity": "the mean surface energy of its two faces, against free NH3 and H2O at 0 K, in J/m²", "methods_and_checks": ["Single points, in VASP unless another code is named, on r²SCAN+rVV10 structures that the learned potential PET-MAD searched, at 0 K with static nuclei. One-shot HSE06 is HSE06's energy and levels on r²SCAN+rVV10's orbitals, without self-consistency. It hasn't been checked against measurements. A search with twice the effort, from another seed, found a lower form, by over 0.02 J/m², in 3 of 34 films with an ending or moved ions that keep their phase. The largest gain was 0.09 J/m², or 8% of their mean surface energy. The records give the forms so found, but a film with no such start may have missed as much."], "members": [{"member": "1 × (O replaced by NH) on each face", "note": "A film that we count as having left this phase is 0.44 J/m² lower in r²SCAN+rVV10. Any faces with which it leaves its phase are passed over, so its faces needn't be those that it has at other thicknesses. The bare film that its change counts from is only metastable, 0.54 J/m² over one that has left the phase, in r²SCAN+rVV10.", "r²SCAN+rVV10": 2.721, "r²SCAN": 2.483, "PBEsol": 2.385, "LDA": 2.689, "one-shot HSE06": 2.344, "HSE06": 2.346}, {"member": "2 × (O replaced by NH) on each face", "note": "A film that we count as having left this phase is 0.33 J/m² lower in r²SCAN+rVV10. Any faces with which it leaves its phase are passed over, so its faces needn't be those that it has at other thicknesses. The bare film that its change counts from is only metastable, 0.54 J/m² over one that has left the phase, in r²SCAN+rVV10.", "r²SCAN+rVV10": 3.241, "r²SCAN": 3.027, "PBEsol": 2.794, "LDA": 3.079, "one-shot HSE06": 2.786, "HSE06": 2.788}, {"member": "1 × (3 O replaced by 2 N) on each face", "note": "A film that we count as having left this phase is 0.27 J/m² lower in r²SCAN+rVV10. Any faces with which it leaves its phase are passed over, so its faces needn't be those that it has at other thicknesses. The bare film that its change counts from is only metastable, 0.54 J/m² over one that has left the phase, in r²SCAN+rVV10.", "r²SCAN+rVV10": 5.158, "r²SCAN": 4.838, "PBEsol": 4.455, "LDA": 5.018, "one-shot HSE06": 4.439, "HSE06": 4.446}], "agreement": {"margin": 0.02, "all methods": {"on_each_member's_sign": {"agree": 3, "disagree": 0}, "on_each_pair's_order": {"agree": 3, "disagree": 0}}, "r²SCAN against r²SCAN+rVV10": {"on_each_member's_sign": {"agree": 3, "disagree": 0}, "on_each_pair's_order": {"agree": 3, "disagree": 0}, "mean_difference": -0.257, "mean_absolute_difference_as_percent_of_the_mean_size": 6.9, "mean_absolute_difference_in_changes_between_members_as_percent_of_their_mean_size": 4.3}, "PBEsol against r²SCAN+rVV10": {"on_each_member's_sign": {"agree": 3, "disagree": 0}, "on_each_pair's_order": {"agree": 3, "disagree": 0}, "mean_difference": -0.495, "mean_absolute_difference_as_percent_of_the_mean_size": 13.4, "mean_absolute_difference_in_changes_between_members_as_percent_of_their_mean_size": 15.1}, "LDA against r²SCAN+rVV10": {"on_each_member's_sign": {"agree": 3, "disagree": 0}, "on_each_pair's_order": {"agree": 3, "disagree": 0}, "mean_difference": -0.111, "mean_absolute_difference_as_percent_of_the_mean_size": 3.0, "mean_absolute_difference_in_changes_between_members_as_percent_of_their_mean_size": 5.3}, "one-shot HSE06 against r²SCAN+rVV10": {"on_each_member's_sign": {"agree": 3, "disagree": 0}, "on_each_pair's_order": {"agree": 3, "disagree": 0}, "mean_difference": -0.517, "mean_absolute_difference_as_percent_of_the_mean_size": 13.9, "mean_absolute_difference_in_changes_between_members_as_percent_of_their_mean_size": 14.0}, "HSE06 against r²SCAN+rVV10": {"on_each_member's_sign": {"agree": 3, "disagree": 0}, "on_each_pair's_order": {"agree": 3, "disagree": 0}, "mean_difference": -0.513, "mean_absolute_difference_as_percent_of_the_mean_size": 13.8, "mean_absolute_difference_in_changes_between_members_as_percent_of_their_mean_size": 13.8}}}, {"quantity": "the film's energy over the compound's usual crystal, against free NH3 and H2O at 0 K, in meV per cation", "methods_and_checks": ["Single points, in VASP unless another code is named, on r²SCAN+rVV10 structures that the learned potential PET-MAD searched, at 0 K with static nuclei. One-shot HSE06 is HSE06's energy and levels on r²SCAN+rVV10's orbitals, without self-consistency. It hasn't been checked against measurements. A search with twice the effort, from another seed, found a lower form, by over 0.02 J/m², in 3 of 34 films with an ending or moved ions that keep their phase. The largest gain was 0.09 J/m², or 8% of their mean surface energy. The records give the forms so found, but a film with no such start may have missed as much."], "members": [{"member": "1 × (O replaced by NH) on each face", "note": "A film that we count as having left this phase is 0.44 J/m² lower in r²SCAN+rVV10. Any faces with which it leaves its phase are passed over, so its faces needn't be those that it has at other thicknesses. The bare film that its change counts from is only metastable, 0.54 J/m² over one that has left the phase, in r²SCAN+rVV10.", "r²SCAN+rVV10": 809.8, "r²SCAN": 763.0, "PBEsol": 734.9, "LDA": 794.8, "one-shot HSE06": 741.7, "HSE06": 741.0}, {"member": "2 × (O replaced by NH) on each face", "note": "A film that we count as having left this phase is 0.33 J/m² lower in r²SCAN+rVV10. Any faces with which it leaves its phase are passed over, so its faces needn't be those that it has at other thicknesses. The bare film that its change counts from is only metastable, 0.54 J/m² over one that has left the phase, in r²SCAN+rVV10.", "r²SCAN+rVV10": 952.8, "r²SCAN": 912.8, "PBEsol": 847.6, "LDA": 902.2, "one-shot HSE06": 863.2, "HSE06": 862.6}, {"member": "1 × (3 O replaced by 2 N) on each face", "note": "A film that we count as having left this phase is 0.27 J/m² lower in r²SCAN+rVV10. Any faces with which it leaves its phase are passed over, so its faces needn't be those that it has at other thicknesses. The bare film that its change counts from is only metastable, 0.54 J/m² over one that has left the phase, in r²SCAN+rVV10.", "r²SCAN+rVV10": 1480.3, "r²SCAN": 1411.1, "PBEsol": 1304.8, "LDA": 1435.6, "one-shot HSE06": 1318.2, "HSE06": 1318.8}], "agreement": {"margin": 3.0, "all methods": {"on_each_member's_sign": {"agree": 3, "disagree": 0}, "on_each_pair's_order": {"agree": 3, "disagree": 0}}, "r²SCAN against r²SCAN+rVV10": {"on_each_member's_sign": {"agree": 3, "disagree": 0}, "on_each_pair's_order": {"agree": 3, "disagree": 0}, "mean_difference": -52.0, "mean_absolute_difference_as_percent_of_the_mean_size": 4.8, "mean_absolute_difference_in_changes_between_members_as_percent_of_their_mean_size": 4.4}, "PBEsol against r²SCAN+rVV10": {"on_each_member's_sign": {"agree": 3, "disagree": 0}, "on_each_pair's_order": {"agree": 3, "disagree": 0}, "mean_difference": -119.0, "mean_absolute_difference_as_percent_of_the_mean_size": 11.0, "mean_absolute_difference_in_changes_between_members_as_percent_of_their_mean_size": 15.0}, "LDA against r²SCAN+rVV10": {"on_each_member's_sign": {"agree": 3, "disagree": 0}, "on_each_pair's_order": {"agree": 3, "disagree": 0}, "mean_difference": -36.8, "mean_absolute_difference_as_percent_of_the_mean_size": 3.4, "mean_absolute_difference_in_changes_between_members_as_percent_of_their_mean_size": 5.3}, "one-shot HSE06 against r²SCAN+rVV10": {"on_each_member's_sign": {"agree": 3, "disagree": 0}, "on_each_pair's_order": {"agree": 3, "disagree": 0}, "mean_difference": -107.0, "mean_absolute_difference_as_percent_of_the_mean_size": 9.9, "mean_absolute_difference_in_changes_between_members_as_percent_of_their_mean_size": 14.0}, "HSE06 against r²SCAN+rVV10": {"on_each_member's_sign": {"agree": 3, "disagree": 0}, "on_each_pair's_order": {"agree": 3, "disagree": 0}, "mean_difference": -107.0, "mean_absolute_difference_as_percent_of_the_mean_size": 9.9, "mean_absolute_difference_in_changes_between_members_as_percent_of_their_mean_size": 13.8}}}, {"quantity": "the energy of the change from the bare film, against free NH3 and H2O at 0 K, in eV for each (O replaced by NH)", "methods_and_checks": ["Single points, in VASP unless another code is named, on r²SCAN+rVV10 structures that the learned potential PET-MAD searched, at 0 K with static nuclei. One-shot HSE06 is HSE06's energy and levels on r²SCAN+rVV10's orbitals, without self-consistency. It hasn't been checked against measurements. A search with twice the effort, from another seed, found a lower form, by over 0.02 J/m², in 3 of 34 films with an ending or moved ions that keep their phase. The largest gain was 0.09 J/m², or 8% of their mean surface energy. The records give the forms so found, but a film with no such start may have missed as much."], "members": [{"member": "1 × (O replaced by NH) on each face", "note": "A film that we count as having left this phase is 0.44 J/m² lower in r²SCAN+rVV10. Any faces with which it leaves its phase are passed over, so its faces needn't be those that it has at other thicknesses. The bare film that its change counts from is only metastable, 0.54 J/m² over one that has left the phase, in r²SCAN+rVV10.", "r²SCAN+rVV10": 0.965, "r²SCAN": 1.005, "PBEsol": 0.924, "LDA": 0.887, "one-shot HSE06": 0.923, "HSE06": 0.928}, {"member": "2 × (O replaced by NH) on each face", "note": "A film that we count as having left this phase is 0.33 J/m² lower in r²SCAN+rVV10. Any faces with which it leaves its phase are passed over, so its faces needn't be those that it has at other thicknesses. The bare film that its change counts from is only metastable, 0.54 J/m² over one that has left the phase, in r²SCAN+rVV10.", "r²SCAN+rVV10": 0.911, "r²SCAN": 0.952, "PBEsol": 0.8, "LDA": 0.766, "one-shot HSE06": 0.826, "HSE06": 0.829}], "agreement": {"margin": 0.03, "all methods": {"on_each_member's_sign": {"agree": 2, "disagree": 0}, "on_each_pair's_order": {"agree": 1, "disagree": 0}}, "r²SCAN against r²SCAN+rVV10": {"on_each_member's_sign": {"agree": 2, "disagree": 0}, "on_each_pair's_order": {"agree": 1, "disagree": 0}, "mean_difference": 0.0405, "mean_absolute_difference_as_percent_of_the_mean_size": 4.3, "mean_absolute_difference_in_changes_between_members_as_percent_of_their_mean_size": 1.9}, "PBEsol against r²SCAN+rVV10": {"on_each_member's_sign": {"agree": 2, "disagree": 0}, "on_each_pair's_order": {"agree": 1, "disagree": 0}, "mean_difference": -0.076, "mean_absolute_difference_as_percent_of_the_mean_size": 8.1, "mean_absolute_difference_in_changes_between_members_as_percent_of_their_mean_size": 129.6}, "LDA against r²SCAN+rVV10": {"on_each_member's_sign": {"agree": 2, "disagree": 0}, "on_each_pair's_order": {"agree": 1, "disagree": 0}, "mean_difference": -0.111, "mean_absolute_difference_as_percent_of_the_mean_size": 11.9, "mean_absolute_difference_in_changes_between_members_as_percent_of_their_mean_size": 124.1}, "one-shot HSE06 against r²SCAN+rVV10": {"on_each_member's_sign": {"agree": 2, "disagree": 0}, "on_each_pair's_order": {"agree": 1, "disagree": 0}, "mean_difference": -0.0635, "mean_absolute_difference_as_percent_of_the_mean_size": 6.8, "mean_absolute_difference_in_changes_between_members_as_percent_of_their_mean_size": 79.6}, "HSE06 against r²SCAN+rVV10": {"on_each_member's_sign": {"agree": 2, "disagree": 0}, "on_each_pair's_order": {"agree": 1, "disagree": 0}, "mean_difference": -0.0595, "mean_absolute_difference_as_percent_of_the_mean_size": 6.3, "mean_absolute_difference_in_changes_between_members_as_percent_of_their_mean_size": 83.3}}}, {"quantity": "the mean surface energy of its two faces, against free O2 at 0 K, in J/m²", "methods_and_checks": ["Single points, in VASP unless another code is named, on r²SCAN+rVV10 structures that the learned potential PET-MAD searched, at 0 K with static nuclei. One-shot HSE06 is HSE06's energy and levels on r²SCAN+rVV10's orbitals, without self-consistency. It hasn't been checked against measurements. A search with twice the effort, from another seed, found a lower form, by over 0.02 J/m², in 3 of 34 films with an ending or moved ions that keep their phase. The largest gain was 0.09 J/m², or 8% of their mean surface energy. The records give the forms so found, but a film with no such start may have missed as much."], "members": [{"member": "1 × (O added as a peroxide) on each face", "note": "A film that we count as having left this phase is 0.42 J/m² lower in r²SCAN+rVV10. Any faces with which it leaves its phase are passed over, so its faces needn't be those that it has at other thicknesses. The bare film that its change counts from is only metastable, 0.54 J/m² over one that has left the phase, in r²SCAN+rVV10.", "r²SCAN+rVV10": 1.99, "r²SCAN": 1.803, "PBEsol": 1.66, "LDA": 1.791, "one-shot HSE06": 1.809, "HSE06": 1.801}, {"member": "2 × (O added as a peroxide) on each face", "note": "A film that we count as having left this phase is 0.06 J/m² lower in r²SCAN+rVV10. The bare film that its change counts from is only metastable, 0.54 J/m² over one that has left the phase, in r²SCAN+rVV10.", "r²SCAN+rVV10": 1.946, "r²SCAN": 1.858, "PBEsol": 1.652, "LDA": 1.52, "one-shot HSE06": 2.001, "HSE06": 1.983}], "agreement": {"margin": 0.02, "all methods": {"on_each_member's_sign": {"agree": 2, "disagree": 0}, "on_each_pair's_order": {"agree": 0, "disagree": 1}}, "r²SCAN against r²SCAN+rVV10": {"on_each_member's_sign": {"agree": 2, "disagree": 0}, "on_each_pair's_order": {"agree": 0, "disagree": 1}, "mean_difference": -0.137, "mean_absolute_difference_as_percent_of_the_mean_size": 7.0, "mean_absolute_difference_in_changes_between_members_as_percent_of_their_mean_size": 225.0}, "PBEsol against r²SCAN+rVV10": {"on_each_member's_sign": {"agree": 2, "disagree": 0}, "on_each_pair's_order": {"agree": 0, "disagree": 0, "too_close_to_tell": 1}, "mean_difference": -0.312, "mean_absolute_difference_as_percent_of_the_mean_size": 15.9, "mean_absolute_difference_in_changes_between_members_as_percent_of_their_mean_size": 81.8}, "LDA against r²SCAN+rVV10": {"on_each_member's_sign": {"agree": 2, "disagree": 0}, "on_each_pair's_order": {"agree": 1, "disagree": 0}, "mean_difference": -0.312, "mean_absolute_difference_as_percent_of_the_mean_size": 15.9, "mean_absolute_difference_in_changes_between_members_as_percent_of_their_mean_size": 515.9}, "one-shot HSE06 against r²SCAN+rVV10": {"on_each_member's_sign": {"agree": 2, "disagree": 0}, "on_each_pair's_order": {"agree": 0, "disagree": 1}, "mean_difference": -0.063, "mean_absolute_difference_as_percent_of_the_mean_size": 6.0, "mean_absolute_difference_in_changes_between_members_as_percent_of_their_mean_size": 536.4}, "HSE06 against r²SCAN+rVV10": {"on_each_member's_sign": {"agree": 2, "disagree": 0}, "on_each_pair's_order": {"agree": 0, "disagree": 1}, "mean_difference": -0.076, "mean_absolute_difference_as_percent_of_the_mean_size": 5.7, "mean_absolute_difference_in_changes_between_members_as_percent_of_their_mean_size": 513.6}}}, {"quantity": "the film's energy over the compound's usual crystal, against free O2 at 0 K, in meV per cation", "methods_and_checks": ["Single points, in VASP unless another code is named, on r²SCAN+rVV10 structures that the learned potential PET-MAD searched, at 0 K with static nuclei. One-shot HSE06 is HSE06's energy and levels on r²SCAN+rVV10's orbitals, without self-consistency. It hasn't been checked against measurements. A search with twice the effort, from another seed, found a lower form, by over 0.02 J/m², in 3 of 34 films with an ending or moved ions that keep their phase. The largest gain was 0.09 J/m², or 8% of their mean surface energy. The records give the forms so found, but a film with no such start may have missed as much."], "members": [{"member": "1 × (O added as a peroxide) on each face", "note": "A film that we count as having left this phase is 0.42 J/m² lower in r²SCAN+rVV10. Any faces with which it leaves its phase are passed over, so its faces needn't be those that it has at other thicknesses. The bare film that its change counts from is only metastable, 0.54 J/m² over one that has left the phase, in r²SCAN+rVV10.", "r²SCAN+rVV10": 608.5, "r²SCAN": 575.9, "PBEsol": 535.4, "LDA": 547.6, "one-shot HSE06": 594.6, "HSE06": 591.0}, {"member": "2 × (O added as a peroxide) on each face", "note": "A film that we count as having left this phase is 0.06 J/m² lower in r²SCAN+rVV10. The bare film that its change counts from is only metastable, 0.54 J/m² over one that has left the phase, in r²SCAN+rVV10.", "r²SCAN+rVV10": 596.4, "r²SCAN": 591.0, "PBEsol": 533.2, "LDA": 473.0, "one-shot HSE06": 647.3, "HSE06": 641.1}], "agreement": {"margin": 3.0, "all methods": {"on_each_member's_sign": {"agree": 2, "disagree": 0}, "on_each_pair's_order": {"agree": 0, "disagree": 1}}, "r²SCAN against r²SCAN+rVV10": {"on_each_member's_sign": {"agree": 2, "disagree": 0}, "on_each_pair's_order": {"agree": 0, "disagree": 1}, "mean_difference": -19.0, "mean_absolute_difference_as_percent_of_the_mean_size": 3.2, "mean_absolute_difference_in_changes_between_members_as_percent_of_their_mean_size": 224.8}, "PBEsol against r²SCAN+rVV10": {"on_each_member's_sign": {"agree": 2, "disagree": 0}, "on_each_pair's_order": {"agree": 0, "disagree": 0, "too_close_to_tell": 1}, "mean_difference": -68.1, "mean_absolute_difference_as_percent_of_the_mean_size": 11.3, "mean_absolute_difference_in_changes_between_members_as_percent_of_their_mean_size": 81.8}, "LDA against r²SCAN+rVV10": {"on_each_member's_sign": {"agree": 2, "disagree": 0}, "on_each_pair's_order": {"agree": 1, "disagree": 0}, "mean_difference": -92.1, "mean_absolute_difference_as_percent_of_the_mean_size": 15.3, "mean_absolute_difference_in_changes_between_members_as_percent_of_their_mean_size": 516.5}, "one-shot HSE06 against r²SCAN+rVV10": {"on_each_member's_sign": {"agree": 2, "disagree": 0}, "on_each_pair's_order": {"agree": 0, "disagree": 1}, "mean_difference": 18.5, "mean_absolute_difference_as_percent_of_the_mean_size": 5.4, "mean_absolute_difference_in_changes_between_members_as_percent_of_their_mean_size": 535.5}, "HSE06 against r²SCAN+rVV10": {"on_each_member's_sign": {"agree": 2, "disagree": 0}, "on_each_pair's_order": {"agree": 0, "disagree": 1}, "mean_difference": 13.6, "mean_absolute_difference_as_percent_of_the_mean_size": 5.2, "mean_absolute_difference_in_changes_between_members_as_percent_of_their_mean_size": 514.0}}}, {"quantity": "the energy of the change from the bare film, against free O2 at 0 K, in eV for each (O added as a peroxide)", "methods_and_checks": ["Single points, in VASP unless another code is named, on r²SCAN+rVV10 structures that the learned potential PET-MAD searched, at 0 K with static nuclei. One-shot HSE06 is HSE06's energy and levels on r²SCAN+rVV10's orbitals, without self-consistency. It hasn't been checked against measurements. A search with twice the effort, from another seed, found a lower form, by over 0.02 J/m², in 3 of 34 films with an ending or moved ions that keep their phase. The largest gain was 0.09 J/m², or 8% of their mean surface energy. The records give the forms so found, but a film with no such start may have missed as much."], "members": [{"member": "1 × (O added as a peroxide) on each face", "note": "A film that we count as having left this phase is 0.42 J/m² lower in r²SCAN+rVV10. Any faces with which it leaves its phase are passed over, so its faces needn't be those that it has at other thicknesses. The bare film that its change counts from is only metastable, 0.54 J/m² over one that has left the phase, in r²SCAN+rVV10.", "r²SCAN+rVV10": -0.243, "r²SCAN": -0.118, "PBEsol": -0.272, "LDA": -0.596, "one-shot HSE06": 0.041, "HSE06": 0.028}, {"member": "2 × (O added as a peroxide) on each face", "note": "A film that we count as having left this phase is 0.06 J/m² lower in r²SCAN+rVV10. The bare film that its change counts from is only metastable, 0.54 J/m² over one that has left the phase, in r²SCAN+rVV10.", "r²SCAN+rVV10": -0.158, "r²SCAN": -0.014, "PBEsol": -0.143, "LDA": -0.522, "one-shot HSE06": 0.178, "HSE06": 0.164}], "agreement": {"margin": 0.03, "all methods": {"on_each_member's_sign": {"agree": 0, "disagree": 2}, "on_each_pair's_order": {"agree": 1, "disagree": 0}}, "r²SCAN against r²SCAN+rVV10": {"on_each_member's_sign": {"agree": 1, "disagree": 0, "too_close_to_tell": 1}, "on_each_pair's_order": {"agree": 1, "disagree": 0}, "mean_difference": 0.135, "mean_absolute_difference_as_percent_of_the_mean_size": 67.1, "mean_absolute_difference_in_changes_between_members_as_percent_of_their_mean_size": 22.4}, "PBEsol against r²SCAN+rVV10": {"on_each_member's_sign": {"agree": 2, "disagree": 0}, "on_each_pair's_order": {"agree": 1, "disagree": 0}, "mean_difference": -0.007, "mean_absolute_difference_as_percent_of_the_mean_size": 11.0, "mean_absolute_difference_in_changes_between_members_as_percent_of_their_mean_size": 51.8}, "LDA against r²SCAN+rVV10": {"on_each_member's_sign": {"agree": 2, "disagree": 0}, "on_each_pair's_order": {"agree": 1, "disagree": 0}, "mean_difference": -0.358, "mean_absolute_difference_as_percent_of_the_mean_size": 178.8, "mean_absolute_difference_in_changes_between_members_as_percent_of_their_mean_size": 12.9}, "one-shot HSE06 against r²SCAN+rVV10": {"on_each_member's_sign": {"agree": 0, "disagree": 2}, "on_each_pair's_order": {"agree": 1, "disagree": 0}, "mean_difference": 0.31, "mean_absolute_difference_as_percent_of_the_mean_size": 154.6, "mean_absolute_difference_in_changes_between_members_as_percent_of_their_mean_size": 61.2}, "HSE06 against r²SCAN+rVV10": {"on_each_member's_sign": {"agree": 0, "disagree": 1, "too_close_to_tell": 1}, "on_each_pair's_order": {"agree": 1, "disagree": 0}, "mean_difference": 0.296, "mean_absolute_difference_as_percent_of_the_mean_size": 147.9, "mean_absolute_difference_in_changes_between_members_as_percent_of_their_mean_size": 60.0}}}]}